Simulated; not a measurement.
{"series": "XPS shifts: added H atoms in amorphous In–Ga–Zn oxide (In:Ga:Zn = 2:3:1)", "what_changes": "the site", "about": "These values are gathered from the members' own records, and the series may have further members that aren't given here. A pair of members is compared in the methods that have both. The methods disagree on it if two put it in opposite orders, each by more than any stated margin, and it's otherwise too close to tell if one is within that margin. Signs are counted likewise. A percentage is null where the mean size is within the margin. Agreement between methods doesn't show that they're right.", "quantities": [{"quantity": "the change from the perfect film in the mean initial-state shift of the O within 4 Å of the defect at charge −1, in eV", "methods_and_checks": ["Plane-wave PAW DFT in VASP 6.6.1, with the potentials In_d, Ga_d_GW, Zn, O and H, at 450 eV, in a periodic amorphous cell of about 72 metal atoms, made self-consistent at the one k-point (¼, ¼, ¼). Each run begins with a rough one in PBEsol, which in a charged cell gives a BRMIX warning, as it starts from neutral atoms. Every run is a single point at a structure that r²SCAN relaxed in our DFT code, in a cell that a learned potential had quenched. A defect's structure is a minimum from a search about one site. It needn't be the lowest there, nor its charge the stable one. The cell has one defect for about 100 O, and a uniform background cancels any charge. Its O are matched to the perfect film's by the least movement, which also names any vacant site, and a distance from the defect is from the nearest of that site and its H. r²SCAN and LAK are meta-GGAs, and HSE06 is a screened hybrid. A shift is a core electron's binding energy, as XPS sees it, less its element's mean in the perfect cell. An initial-state shift has no hole, and is that of the depth of r²SCAN's 1s level, for the metals too. A shift with the hole comes from the cost in total energy of taking an electron from one atom's O 1s, In 3d, Ga 2p or Zn 2p shell and out of the cell, while the valence electrons relax, without spin, and the atoms and the other core electrons are held. That cost less the 1s level's depth is set against its mean over eight O, or two atoms of that metal, drawn at random from the perfect cell, and the difference is added to the initial-state shift. A defect's cell is aligned with the perfect one on the levels of the half of the atoms that lie furthest from the defect. The atoms described are any hydroxyl's O, the nearest metal to any H on metal and, where electrons are trapped, the nearby metal or pair of metals whose spheres gain most s electrons in r²SCAN. Beside an H, those must also match the metals that hold the electrons in our DFT code. If that leaves no O or no metal, the most changed one is added, which is that within 4 Å whose 1s level the defect moves most, up or down. In, Ga and Zn count as bonded to O within 2.65, 2.35 and 2.5 Å, and to H within 2.45, 2.2 and 2.25, and H to O within 1.3. An initial-state shift can have the wrong sign beside a defect: in our first 450 or so defects, r²SCAN's hole added 0.4 to 1.0 eV at a hydroxyl, and took 0.3 to 1.0 eV from a metal with trapped electrons, 0.2 ± 0.1 from a hydride's metal and 0.1 ± 0.2 from an O beside a vacancy. Beside a charged defect that was alone, with no free carriers, the shifts would be roughly 0.2 eV higher for each positive charge and lower for each negative one, which can be 100% of them, and that isn't added. The few drawn atoms leave the zero of the shifts with a hole unsure by about 0.04 eV, or 8% of a shift of 0.5 eV. In five defects' cells, a cutoff of 600 eV or four k-points moved r²SCAN's shifts by at most 0.01 eV, or 2% of their mean size. Between gases, such shifts were within about 5% of those of PySCF with all electrons, though each metal had only two or three gases. No larger cell was tried, and no second code has repeated a film. Against hydroxyls' measured O 1s shifts in eight crystalline hydroxides and oxyhydroxides, r²SCAN's were 14% (0.16 eV) off on average, mostly too small, which passes our bar of 25%. LAK's and HSE06's were 12% off. In amorphous InGaZnO₄, ZnGa₂O₄ and ZnAl₂O₄, seven separations of O 1s from a metal's line, less the same in that metal's own oxide, were 92% (0.23 eV) off in r²SCAN, which misses that bar, though the sources themselves scatter by 0.1 to 0.3 eV. The shifts of metal–metal bonds in GaSe and InSe had the right sign and were 33% too small, but are too few for a test. No shift at a vacancy or a hydride was checked."], "members": [{"member": "cell 1, site 162", "note": "Its form is of a sort that usually isn't the lowest at this charge.", "r²SCAN": -0.22}, {"member": "cell 1, site 167", "note": "Its form leaves a lasting rearrangement of the film. Its form is of a sort that usually isn't the lowest at this charge.", "r²SCAN": -0.05}, {"member": "cell 1, site 82", "note": "Its form leaves a lasting rearrangement of the film. Its form is of a sort that usually isn't the lowest at this charge.", "r²SCAN": -0.07}, {"member": "cell 1, site 86", "note": "Its form is of a sort that usually isn't the lowest at this charge.", "r²SCAN": -0.19}, {"member": "cell 2, site 117", "note": "Its form is of a sort that usually isn't the lowest at this charge.", "r²SCAN": -0.22}, {"member": "cell 2, site 132", "note": "Its form is of a sort that usually isn't the lowest at this charge."}, {"member": "cell 2, site 158", "note": "Its form is of a sort that usually isn't the lowest at this charge."}, {"member": "cell 2, site 93", "note": "Its form leaves a lasting rearrangement of the film. Its form is of a sort that usually isn't the lowest at this charge.", "r²SCAN": 0.05}, {"member": "cell 3, site 101", "note": "Its form is of a sort that usually isn't the lowest at this charge.", "r²SCAN": -0.09}, {"member": "cell 3, site 127", "note": "Its form is of a sort that usually isn't the lowest at this charge.", "r²SCAN": -0.07}, {"member": "cell 3, site 137", "note": "Its form leaves a lasting rearrangement of the film. Its form is of a sort that usually isn't the lowest at this charge.", "r²SCAN": -0.04}, {"member": "cell 3, site 169", "note": "Its form is of a sort that usually isn't the lowest at this charge."}, {"member": "cell 4, site 146", "note": "Its form leaves a lasting rearrangement of the film. Its form is of a sort that usually isn't the lowest at this charge.", "r²SCAN": -0.19}, {"member": "cell 4, site 163", "note": "Its form leaves a lasting rearrangement of the film. Its form is of a sort that usually isn't the lowest at this charge.", "r²SCAN": -0.03}, {"member": "cell 4, site 168", "note": "Its form is of a sort that usually isn't the lowest at this charge.", "r²SCAN": -0.05}, {"member": "cell 4, site 97", "note": "Its form is of a sort that usually isn't the lowest at this charge.", "r²SCAN": -0.22}, {"member": "cell 5, site 104", "note": "Its form leaves a lasting rearrangement of the film. Its form is of a sort that usually isn't the lowest at this charge.", "r²SCAN": -0.17}, {"member": "cell 5, site 122", "note": "Its form is of a sort that usually isn't the lowest at this charge.", "r²SCAN": -0.16}, {"member": "cell 5, site 133", "note": "Its form leaves a lasting rearrangement of the film. Its form is of a sort that usually isn't the lowest at this charge.", "r²SCAN": -0.02}, {"member": "cell 5, site 98", "note": "Its form leaves a lasting rearrangement of the film. Its form is of a sort that usually isn't the lowest at this charge.", "r²SCAN": 0.04}, {"member": "cell 6, site 103", "note": "Its form is of a sort that usually isn't the lowest at this charge."}, {"member": "cell 6, site 116", "note": "Its form leaves a lasting rearrangement of the film. Its form is of a sort that usually isn't the lowest at this charge.", "r²SCAN": 0.0}, {"member": "cell 6, site 147", "note": "Its form leaves a lasting rearrangement of the film. Its form is of a sort that usually isn't the lowest at this charge."}, {"member": "cell 6, site 72", "note": "Its form is of a sort that usually isn't the lowest at this charge."}, {"member": "cell 7, site 124", "note": "Its form leaves a lasting rearrangement of the film. Its form is of a sort that usually isn't the lowest at this charge.", "r²SCAN": -0.19}, {"member": "cell 7, site 160", "note": "Its form leaves a lasting rearrangement of the film. Its form is of a sort that usually isn't the lowest at this charge. Its form relaxes to another structure in HSE06.", "r²SCAN": -0.02}, {"member": "cell 7, site 93", "note": "Its form is of a sort that usually isn't the lowest at this charge.", "r²SCAN": -0.09}, {"member": "cell 7, site 98", "note": "Its form leaves a lasting rearrangement of the film. Its form is of a sort that usually isn't the lowest at this charge.", "r²SCAN": -0.09}, {"member": "cell 8, site 117", "note": "Its form lies over another that a wider search found at its site. Its form is of a sort that usually isn't the lowest at this charge.", "r²SCAN": -0.02}, {"member": "cell 8, site 119", "note": "Its form is of a sort that usually isn't the lowest at this charge. Its form relaxes to another structure in HSE06.", "r²SCAN": -0.11}, {"member": "cell 8, site 137", "note": "Its form is of a sort that usually isn't the lowest at this charge.", "r²SCAN": -0.02}, {"member": "cell 8, site 164", "note": "Its form leaves a lasting rearrangement of the film. Its form is of a sort that usually isn't the lowest at this charge.", "r²SCAN": 0.08}]}, {"quantity": "the change from the perfect film in the number of the cell's O with an initial-state shift of over +0.8 eV at charge −1", "methods_and_checks": ["Plane-wave PAW DFT in VASP 6.6.1, with the potentials In_d, Ga_d_GW, Zn, O and H, at 450 eV, in a periodic amorphous cell of about 72 metal atoms, made self-consistent at the one k-point (¼, ¼, ¼). Each run begins with a rough one in PBEsol, which in a charged cell gives a BRMIX warning, as it starts from neutral atoms. Every run is a single point at a structure that r²SCAN relaxed in our DFT code, in a cell that a learned potential had quenched. A defect's structure is a minimum from a search about one site. It needn't be the lowest there, nor its charge the stable one. The cell has one defect for about 100 O, and a uniform background cancels any charge. Its O are matched to the perfect film's by the least movement, which also names any vacant site, and a distance from the defect is from the nearest of that site and its H. r²SCAN and LAK are meta-GGAs, and HSE06 is a screened hybrid. A shift is a core electron's binding energy, as XPS sees it, less its element's mean in the perfect cell. An initial-state shift has no hole, and is that of the depth of r²SCAN's 1s level, for the metals too. A shift with the hole comes from the cost in total energy of taking an electron from one atom's O 1s, In 3d, Ga 2p or Zn 2p shell and out of the cell, while the valence electrons relax, without spin, and the atoms and the other core electrons are held. That cost less the 1s level's depth is set against its mean over eight O, or two atoms of that metal, drawn at random from the perfect cell, and the difference is added to the initial-state shift. A defect's cell is aligned with the perfect one on the levels of the half of the atoms that lie furthest from the defect. The atoms described are any hydroxyl's O, the nearest metal to any H on metal and, where electrons are trapped, the nearby metal or pair of metals whose spheres gain most s electrons in r²SCAN. Beside an H, those must also match the metals that hold the electrons in our DFT code. If that leaves no O or no metal, the most changed one is added, which is that within 4 Å whose 1s level the defect moves most, up or down. In, Ga and Zn count as bonded to O within 2.65, 2.35 and 2.5 Å, and to H within 2.45, 2.2 and 2.25, and H to O within 1.3. An initial-state shift can have the wrong sign beside a defect: in our first 450 or so defects, r²SCAN's hole added 0.4 to 1.0 eV at a hydroxyl, and took 0.3 to 1.0 eV from a metal with trapped electrons, 0.2 ± 0.1 from a hydride's metal and 0.1 ± 0.2 from an O beside a vacancy. Beside a charged defect that was alone, with no free carriers, the shifts would be roughly 0.2 eV higher for each positive charge and lower for each negative one, which can be 100% of them, and that isn't added. The few drawn atoms leave the zero of the shifts with a hole unsure by about 0.04 eV, or 8% of a shift of 0.5 eV. In five defects' cells, a cutoff of 600 eV or four k-points moved r²SCAN's shifts by at most 0.01 eV, or 2% of their mean size. Between gases, such shifts were within about 5% of those of PySCF with all electrons, though each metal had only two or three gases. No larger cell was tried, and no second code has repeated a film. Against hydroxyls' measured O 1s shifts in eight crystalline hydroxides and oxyhydroxides, r²SCAN's were 14% (0.16 eV) off on average, mostly too small, which passes our bar of 25%. LAK's and HSE06's were 12% off. In amorphous InGaZnO₄, ZnGa₂O₄ and ZnAl₂O₄, seven separations of O 1s from a metal's line, less the same in that metal's own oxide, were 92% (0.23 eV) off in r²SCAN, which misses that bar, though the sources themselves scatter by 0.1 to 0.3 eV. The shifts of metal–metal bonds in GaSe and InSe had the right sign and were 33% too small, but are too few for a test. No shift at a vacancy or a hydride was checked."], "members": [{"member": "cell 1, site 162", "note": "Its form is of a sort that usually isn't the lowest at this charge.", "r²SCAN": 1.0}, {"member": "cell 1, site 167", "note": "Its form leaves a lasting rearrangement of the film. Its form is of a sort that usually isn't the lowest at this charge.", "r²SCAN": -2.0}, {"member": "cell 1, site 82", "note": "Its form leaves a lasting rearrangement of the film. Its form is of a sort that usually isn't the lowest at this charge.", "r²SCAN": 0.0}, {"member": "cell 1, site 86", "note": "Its form is of a sort that usually isn't the lowest at this charge.", "r²SCAN": 1.0}, {"member": "cell 2, site 117", "note": "Its form is of a sort that usually isn't the lowest at this charge.", "r²SCAN": -1.0}, {"member": "cell 2, site 132", "note": "Its form is of a sort that usually isn't the lowest at this charge.", "r²SCAN": 0.0}, {"member": "cell 2, site 158", "note": "Its form is of a sort that usually isn't the lowest at this charge.", "r²SCAN": 1.0}, {"member": "cell 2, site 93", "note": "Its form leaves a lasting rearrangement of the film. Its form is of a sort that usually isn't the lowest at this charge.", "r²SCAN": 0.0}, {"member": "cell 3, site 101", "note": "Its form is of a sort that usually isn't the lowest at this charge.", "r²SCAN": 0.0}, {"member": "cell 3, site 127", "note": "Its form is of a sort that usually isn't the lowest at this charge.", "r²SCAN": -3.0}, {"member": "cell 3, site 137", "note": "Its form leaves a lasting rearrangement of the film. Its form is of a sort that usually isn't the lowest at this charge.", "r²SCAN": -1.0}, {"member": "cell 3, site 169", "note": "Its form is of a sort that usually isn't the lowest at this charge.", "r²SCAN": 1.0}, {"member": "cell 4, site 146", "note": "Its form leaves a lasting rearrangement of the film. Its form is of a sort that usually isn't the lowest at this charge.", "r²SCAN": 0.0}, {"member": "cell 4, site 163", "note": "Its form leaves a lasting rearrangement of the film. Its form is of a sort that usually isn't the lowest at this charge.", "r²SCAN": 0.0}, {"member": "cell 4, site 168", "note": "Its form is of a sort that usually isn't the lowest at this charge.", "r²SCAN": 1.0}, {"member": "cell 4, site 97", "note": "Its form is of a sort that usually isn't the lowest at this charge.", "r²SCAN": 0.0}, {"member": "cell 5, site 104", "note": "Its form leaves a lasting rearrangement of the film. Its form is of a sort that usually isn't the lowest at this charge.", "r²SCAN": 0.0}, {"member": "cell 5, site 122", "note": "Its form is of a sort that usually isn't the lowest at this charge.", "r²SCAN": -1.0}, {"member": "cell 5, site 133", "note": "Its form leaves a lasting rearrangement of the film. Its form is of a sort that usually isn't the lowest at this charge.", "r²SCAN": 0.0}, {"member": "cell 5, site 98", "note": "Its form leaves a lasting rearrangement of the film. Its form is of a sort that usually isn't the lowest at this charge.", "r²SCAN": -1.0}, {"member": "cell 6, site 103", "note": "Its form is of a sort that usually isn't the lowest at this charge.", "r²SCAN": 0.0}, {"member": "cell 6, site 116", "note": "Its form leaves a lasting rearrangement of the film. Its form is of a sort that usually isn't the lowest at this charge.", "r²SCAN": 0.0}, {"member": "cell 6, site 147", "note": "Its form leaves a lasting rearrangement of the film. Its form is of a sort that usually isn't the lowest at this charge.", "r²SCAN": 2.0}, {"member": "cell 6, site 72", "note": "Its form is of a sort that usually isn't the lowest at this charge.", "r²SCAN": 0.0}, {"member": "cell 7, site 124", "note": "Its form leaves a lasting rearrangement of the film. Its form is of a sort that usually isn't the lowest at this charge.", "r²SCAN": 0.0}, {"member": "cell 7, site 160", "note": "Its form leaves a lasting rearrangement of the film. Its form is of a sort that usually isn't the lowest at this charge. Its form relaxes to another structure in HSE06.", "r²SCAN": 0.0}, {"member": "cell 7, site 93", "note": "Its form is of a sort that usually isn't the lowest at this charge.", "r²SCAN": 0.0}, {"member": "cell 7, site 98", "note": "Its form leaves a lasting rearrangement of the film. Its form is of a sort that usually isn't the lowest at this charge.", "r²SCAN": 0.0}, {"member": "cell 8, site 117", "note": "Its form lies over another that a wider search found at its site. Its form is of a sort that usually isn't the lowest at this charge.", "r²SCAN": 0.0}, {"member": "cell 8, site 119", "note": "Its form is of a sort that usually isn't the lowest at this charge. Its form relaxes to another structure in HSE06.", "r²SCAN": -3.0}, {"member": "cell 8, site 137", "note": "Its form is of a sort that usually isn't the lowest at this charge.", "r²SCAN": -3.0}, {"member": "cell 8, site 164", "note": "Its form leaves a lasting rearrangement of the film. Its form is of a sort that usually isn't the lowest at this charge.", "r²SCAN": -1.0}]}, {"quantity": "the change from the perfect film in the mean initial-state shift of the O other than a hydroxyl's within 4 Å of the defect at charge −1 (with two electrons trapped on metals), in eV", "methods_and_checks": ["Plane-wave PAW DFT in VASP 6.6.1, with the potentials In_d, Ga_d_GW, Zn, O and H, at 450 eV, in a periodic amorphous cell of about 72 metal atoms, made self-consistent at the one k-point (¼, ¼, ¼). Each run begins with a rough one in PBEsol, which in a charged cell gives a BRMIX warning, as it starts from neutral atoms. Every run is a single point at a structure that r²SCAN relaxed in our DFT code, in a cell that a learned potential had quenched. A defect's structure is a minimum from a search about one site. It needn't be the lowest there, nor its charge the stable one. The cell has one defect for about 100 O, and a uniform background cancels any charge. Its O are matched to the perfect film's by the least movement, which also names any vacant site, and a distance from the defect is from the nearest of that site and its H. r²SCAN and LAK are meta-GGAs, and HSE06 is a screened hybrid. A shift is a core electron's binding energy, as XPS sees it, less its element's mean in the perfect cell. An initial-state shift has no hole, and is that of the depth of r²SCAN's 1s level, for the metals too. A shift with the hole comes from the cost in total energy of taking an electron from one atom's O 1s, In 3d, Ga 2p or Zn 2p shell and out of the cell, while the valence electrons relax, without spin, and the atoms and the other core electrons are held. That cost less the 1s level's depth is set against its mean over eight O, or two atoms of that metal, drawn at random from the perfect cell, and the difference is added to the initial-state shift. A defect's cell is aligned with the perfect one on the levels of the half of the atoms that lie furthest from the defect. The atoms described are any hydroxyl's O, the nearest metal to any H on metal and, where electrons are trapped, the nearby metal or pair of metals whose spheres gain most s electrons in r²SCAN. Beside an H, those must also match the metals that hold the electrons in our DFT code. If that leaves no O or no metal, the most changed one is added, which is that within 4 Å whose 1s level the defect moves most, up or down. In, Ga and Zn count as bonded to O within 2.65, 2.35 and 2.5 Å, and to H within 2.45, 2.2 and 2.25, and H to O within 1.3. An initial-state shift can have the wrong sign beside a defect: in our first 450 or so defects, r²SCAN's hole added 0.4 to 1.0 eV at a hydroxyl, and took 0.3 to 1.0 eV from a metal with trapped electrons, 0.2 ± 0.1 from a hydride's metal and 0.1 ± 0.2 from an O beside a vacancy. Beside a charged defect that was alone, with no free carriers, the shifts would be roughly 0.2 eV higher for each positive charge and lower for each negative one, which can be 100% of them, and that isn't added. The few drawn atoms leave the zero of the shifts with a hole unsure by about 0.04 eV, or 8% of a shift of 0.5 eV. In five defects' cells, a cutoff of 600 eV or four k-points moved r²SCAN's shifts by at most 0.01 eV, or 2% of their mean size. Between gases, such shifts were within about 5% of those of PySCF with all electrons, though each metal had only two or three gases. No larger cell was tried, and no second code has repeated a film. Against hydroxyls' measured O 1s shifts in eight crystalline hydroxides and oxyhydroxides, r²SCAN's were 14% (0.16 eV) off on average, mostly too small, which passes our bar of 25%. LAK's and HSE06's were 12% off. In amorphous InGaZnO₄, ZnGa₂O₄ and ZnAl₂O₄, seven separations of O 1s from a metal's line, less the same in that metal's own oxide, were 92% (0.23 eV) off in r²SCAN, which misses that bar, though the sources themselves scatter by 0.1 to 0.3 eV. The shifts of metal–metal bonds in GaSe and InSe had the right sign and were 33% too small, but are too few for a test. No shift at a vacancy or a hydride was checked."], "members": [{"member": "cell 1, site 162", "note": "Its form is shallow in r²SCAN, and may ionise in a larger cell. Its form lies over another that a wider search found at its site. Its form is of a sort that in HSE06 is almost never as stable as charge +1, except in Ga-rich films with no In.", "r²SCAN": -0.1}, {"member": "cell 1, site 167", "note": "Its form is of a sort that in HSE06 is almost never as stable as charge +1, except in Ga-rich films with no In.", "r²SCAN": -0.01}, {"member": "cell 1, site 82", "note": "Its form leaves a lasting rearrangement of the film. Its form is of a sort that in HSE06 is almost never as stable as charge +1, except in Ga-rich films with no In.", "r²SCAN": -0.09}, {"member": "cell 1, site 86", "note": "Its form is shallow in r²SCAN, and may ionise in a larger cell. Its form is of a sort that in HSE06 is almost never as stable as charge +1, except in Ga-rich films with no In."}, {"member": "cell 2, site 117", "note": "Its form is shallow in r²SCAN, and may ionise in a larger cell. Its form is of a sort that in HSE06 is almost never as stable as charge +1, except in Ga-rich films with no In."}, {"member": "cell 2, site 132", "note": "Its form lies over another that a wider search found at its site. Its form is of a sort that in HSE06 is almost never as stable as charge +1, except in Ga-rich films with no In.", "r²SCAN": -0.28}, {"member": "cell 2, site 132, from a search of the whole cell", "note": "Its form is of a sort that in HSE06 is almost never as stable as charge +1, except in Ga-rich films with no In. Its form relaxes to another structure in HSE06.", "r²SCAN": -0.06}, {"member": "cell 2, site 158", "note": "Its form leaves a lasting rearrangement of the film. Its form is of a sort that in HSE06 is almost never as stable as charge +1, except in Ga-rich films with no In.", "r²SCAN": 0.0}, {"member": "cell 2, site 93", "note": "Its form is shallow in r²SCAN, and may ionise in a larger cell. Its form is of a sort that in HSE06 is almost never as stable as charge +1, except in Ga-rich films with no In.", "r²SCAN": -0.03}, {"member": "cell 3, site 101", "note": "Its form is shallow in r²SCAN, and may ionise in a larger cell. Its form leaves a lasting rearrangement of the film. Its form is of a sort that in HSE06 is almost never as stable as charge +1, except in Ga-rich films with no In.", "r²SCAN": -0.03}, {"member": "cell 3, site 127", "note": "Its form is shallow in r²SCAN, and may ionise in a larger cell. Its form is of a sort that in HSE06 is almost never as stable as charge +1, except in Ga-rich films with no In.", "r²SCAN": -0.04}, {"member": "cell 3, site 137", "note": "Its form is shallow in r²SCAN, and may ionise in a larger cell. Its form is of a sort that in HSE06 is almost never as stable as charge +1, except in Ga-rich films with no In.", "r²SCAN": 0.05}, {"member": "cell 3, site 169", "note": "Its form is shallow in r²SCAN, and may ionise in a larger cell. Its form lies over another that a wider search found at its site. Its form is of a sort that in HSE06 is almost never as stable as charge +1, except in Ga-rich films with no In."}, {"member": "cell 4, site 146", "note": "Its form is shallow in r²SCAN, and may ionise in a larger cell. Its form is of a sort that in HSE06 is almost never as stable as charge +1, except in Ga-rich films with no In.", "r²SCAN": -0.09}, {"member": "cell 4, site 163", "note": "Its form leaves a lasting rearrangement of the film. Its form is of a sort that in HSE06 is almost never as stable as charge +1, except in Ga-rich films with no In."}, {"member": "cell 4, site 168", "note": "Its form leaves a lasting rearrangement of the film. Its form is of a sort that in HSE06 is almost never as stable as charge +1, except in Ga-rich films with no In.", "r²SCAN": 0.05}, {"member": "cell 4, site 97", "note": "Its form leaves a lasting rearrangement of the film. Its form is of a sort that in HSE06 is almost never as stable as charge +1, except in Ga-rich films with no In.", "r²SCAN": -0.34}, {"member": "cell 5, site 104", "note": "Its form is of a sort that in HSE06 is almost never as stable as charge +1, except in Ga-rich films with no In.", "r²SCAN": -0.07}, {"member": "cell 5, site 122", "note": "Its form leaves a lasting rearrangement of the film. Its form lies over another that a wider search found at its site. Its form is of a sort that in HSE06 is almost never as stable as charge +1, except in Ga-rich films with no In.", "r²SCAN": -0.2}, {"member": "cell 5, site 133", "note": "Its form is shallow in r²SCAN, and may ionise in a larger cell. Its form lies over another that a wider search found at its site. Its form is of a sort that in HSE06 is almost never as stable as charge +1, except in Ga-rich films with no In.", "r²SCAN": 0.08}, {"member": "cell 5, site 133, from a search of the whole cell", "note": "Its form leaves a lasting rearrangement of the film. Its form is of a sort that in HSE06 is almost never as stable as charge +1, except in Ga-rich films with no In.", "r²SCAN": 0.08}, {"member": "cell 5, site 98", "note": "Its form is shallow in r²SCAN, and may ionise in a larger cell. Its form leaves a lasting rearrangement of the film. Its form is of a sort that in HSE06 is almost never as stable as charge +1, except in Ga-rich films with no In."}, {"member": "cell 6, site 103", "note": "Its form is shallow in r²SCAN, and may ionise in a larger cell. Its form is of a sort that in HSE06 is almost never as stable as charge +1, except in Ga-rich films with no In.", "r²SCAN": -0.09}, {"member": "cell 6, site 116", "note": "Its form leaves a lasting rearrangement of the film. Its form is of a sort that in HSE06 is almost never as stable as charge +1, except in Ga-rich films with no In.", "r²SCAN": -0.18}, {"member": "cell 6, site 147", "note": "Its form leaves a lasting rearrangement of the film. Its form is of a sort that in HSE06 is almost never as stable as charge +1, except in Ga-rich films with no In.", "r²SCAN": -0.11}, {"member": "cell 6, site 72", "note": "Its form leaves a lasting rearrangement of the film. Its form is of a sort that in HSE06 is almost never as stable as charge +1, except in Ga-rich films with no In."}, {"member": "cell 7, site 124", "note": "Its form lies over another that a wider search found at its site. Its form is of a sort that in HSE06 is almost never as stable as charge +1, except in Ga-rich films with no In. Its form relaxes to another structure in HSE06.", "r²SCAN": -0.03}, {"member": "cell 7, site 160", "note": "Its form is shallow in r²SCAN, and may ionise in a larger cell. Its form leaves a lasting rearrangement of the film. Its form is of a sort that in HSE06 is almost never as stable as charge +1, except in Ga-rich films with no In.", "r²SCAN": -0.04}, {"member": "cell 7, site 93", "note": "Its form is shallow in r²SCAN, and may ionise in a larger cell. Its form is of a sort that in HSE06 is almost never as stable as charge +1, except in Ga-rich films with no In.", "r²SCAN": -0.09}, {"member": "cell 7, site 98", "note": "Its form leaves a lasting rearrangement of the film. Its form is of a sort that in HSE06 is almost never as stable as charge +1, except in Ga-rich films with no In.", "r²SCAN": -0.07}, {"member": "cell 8, site 117", "note": "Its form is of a sort that in HSE06 is almost never as stable as charge +1, except in Ga-rich films with no In.", "r²SCAN": -0.02}, {"member": "cell 8, site 119", "note": "Its form lies over another that a wider search found at its site. Its form is of a sort that in HSE06 is almost never as stable as charge +1, except in Ga-rich films with no In.", "r²SCAN": -0.07}, {"member": "cell 8, site 137", "note": "Its form is of a sort that in HSE06 is almost never as stable as charge +1, except in Ga-rich films with no In.", "r²SCAN": 0.0}, {"member": "cell 8, site 164", "note": "Its form is of a sort that in HSE06 is almost never as stable as charge +1, except in Ga-rich films with no In.", "r²SCAN": -0.07}]}, {"quantity": "the change from the perfect film in the number of the cell's O other than a hydroxyl's with an initial-state shift of over +0.8 eV at charge −1 (with two electrons trapped on metals)", "methods_and_checks": ["Plane-wave PAW DFT in VASP 6.6.1, with the potentials In_d, Ga_d_GW, Zn, O and H, at 450 eV, in a periodic amorphous cell of about 72 metal atoms, made self-consistent at the one k-point (¼, ¼, ¼). Each run begins with a rough one in PBEsol, which in a charged cell gives a BRMIX warning, as it starts from neutral atoms. Every run is a single point at a structure that r²SCAN relaxed in our DFT code, in a cell that a learned potential had quenched. A defect's structure is a minimum from a search about one site. It needn't be the lowest there, nor its charge the stable one. The cell has one defect for about 100 O, and a uniform background cancels any charge. Its O are matched to the perfect film's by the least movement, which also names any vacant site, and a distance from the defect is from the nearest of that site and its H. r²SCAN and LAK are meta-GGAs, and HSE06 is a screened hybrid. A shift is a core electron's binding energy, as XPS sees it, less its element's mean in the perfect cell. An initial-state shift has no hole, and is that of the depth of r²SCAN's 1s level, for the metals too. A shift with the hole comes from the cost in total energy of taking an electron from one atom's O 1s, In 3d, Ga 2p or Zn 2p shell and out of the cell, while the valence electrons relax, without spin, and the atoms and the other core electrons are held. That cost less the 1s level's depth is set against its mean over eight O, or two atoms of that metal, drawn at random from the perfect cell, and the difference is added to the initial-state shift. A defect's cell is aligned with the perfect one on the levels of the half of the atoms that lie furthest from the defect. The atoms described are any hydroxyl's O, the nearest metal to any H on metal and, where electrons are trapped, the nearby metal or pair of metals whose spheres gain most s electrons in r²SCAN. Beside an H, those must also match the metals that hold the electrons in our DFT code. If that leaves no O or no metal, the most changed one is added, which is that within 4 Å whose 1s level the defect moves most, up or down. In, Ga and Zn count as bonded to O within 2.65, 2.35 and 2.5 Å, and to H within 2.45, 2.2 and 2.25, and H to O within 1.3. An initial-state shift can have the wrong sign beside a defect: in our first 450 or so defects, r²SCAN's hole added 0.4 to 1.0 eV at a hydroxyl, and took 0.3 to 1.0 eV from a metal with trapped electrons, 0.2 ± 0.1 from a hydride's metal and 0.1 ± 0.2 from an O beside a vacancy. Beside a charged defect that was alone, with no free carriers, the shifts would be roughly 0.2 eV higher for each positive charge and lower for each negative one, which can be 100% of them, and that isn't added. The few drawn atoms leave the zero of the shifts with a hole unsure by about 0.04 eV, or 8% of a shift of 0.5 eV. In five defects' cells, a cutoff of 600 eV or four k-points moved r²SCAN's shifts by at most 0.01 eV, or 2% of their mean size. Between gases, such shifts were within about 5% of those of PySCF with all electrons, though each metal had only two or three gases. No larger cell was tried, and no second code has repeated a film. Against hydroxyls' measured O 1s shifts in eight crystalline hydroxides and oxyhydroxides, r²SCAN's were 14% (0.16 eV) off on average, mostly too small, which passes our bar of 25%. LAK's and HSE06's were 12% off. In amorphous InGaZnO₄, ZnGa₂O₄ and ZnAl₂O₄, seven separations of O 1s from a metal's line, less the same in that metal's own oxide, were 92% (0.23 eV) off in r²SCAN, which misses that bar, though the sources themselves scatter by 0.1 to 0.3 eV. The shifts of metal–metal bonds in GaSe and InSe had the right sign and were 33% too small, but are too few for a test. No shift at a vacancy or a hydride was checked."], "members": [{"member": "cell 1, site 162", "note": "Its form is shallow in r²SCAN, and may ionise in a larger cell. Its form lies over another that a wider search found at its site. Its form is of a sort that in HSE06 is almost never as stable as charge +1, except in Ga-rich films with no In.", "r²SCAN": -1.0}, {"member": "cell 1, site 167", "note": "Its form is of a sort that in HSE06 is almost never as stable as charge +1, except in Ga-rich films with no In.", "r²SCAN": -2.0}, {"member": "cell 1, site 82", "note": "Its form leaves a lasting rearrangement of the film. Its form is of a sort that in HSE06 is almost never as stable as charge +1, except in Ga-rich films with no In.", "r²SCAN": 0.0}, {"member": "cell 1, site 86", "note": "Its form is shallow in r²SCAN, and may ionise in a larger cell. Its form is of a sort that in HSE06 is almost never as stable as charge +1, except in Ga-rich films with no In.", "r²SCAN": 0.0}, {"member": "cell 2, site 117", "note": "Its form is shallow in r²SCAN, and may ionise in a larger cell. Its form is of a sort that in HSE06 is almost never as stable as charge +1, except in Ga-rich films with no In.", "r²SCAN": 0.0}, {"member": "cell 2, site 132", "note": "Its form lies over another that a wider search found at its site. Its form is of a sort that in HSE06 is almost never as stable as charge +1, except in Ga-rich films with no In.", "r²SCAN": 0.0}, {"member": "cell 2, site 132, from a search of the whole cell", "note": "Its form is of a sort that in HSE06 is almost never as stable as charge +1, except in Ga-rich films with no In. Its form relaxes to another structure in HSE06.", "r²SCAN": -1.0}, {"member": "cell 2, site 158", "note": "Its form leaves a lasting rearrangement of the film. Its form is of a sort that in HSE06 is almost never as stable as charge +1, except in Ga-rich films with no In.", "r²SCAN": 0.0}, {"member": "cell 2, site 93", "note": "Its form is shallow in r²SCAN, and may ionise in a larger cell. Its form is of a sort that in HSE06 is almost never as stable as charge +1, except in Ga-rich films with no In.", "r²SCAN": 1.0}, {"member": "cell 3, site 101", "note": "Its form is shallow in r²SCAN, and may ionise in a larger cell. Its form leaves a lasting rearrangement of the film. Its form is of a sort that in HSE06 is almost never as stable as charge +1, except in Ga-rich films with no In.", "r²SCAN": 0.0}, {"member": "cell 3, site 127", "note": "Its form is shallow in r²SCAN, and may ionise in a larger cell. Its form is of a sort that in HSE06 is almost never as stable as charge +1, except in Ga-rich films with no In.", "r²SCAN": -2.0}, {"member": "cell 3, site 137", "note": "Its form is shallow in r²SCAN, and may ionise in a larger cell. Its form is of a sort that in HSE06 is almost never as stable as charge +1, except in Ga-rich films with no In.", "r²SCAN": -1.0}, {"member": "cell 3, site 169", "note": "Its form is shallow in r²SCAN, and may ionise in a larger cell. Its form lies over another that a wider search found at its site. Its form is of a sort that in HSE06 is almost never as stable as charge +1, except in Ga-rich films with no In.", "r²SCAN": -1.0}, {"member": "cell 4, site 146", "note": "Its form is shallow in r²SCAN, and may ionise in a larger cell. Its form is of a sort that in HSE06 is almost never as stable as charge +1, except in Ga-rich films with no In.", "r²SCAN": 1.0}, {"member": "cell 4, site 163", "note": "Its form leaves a lasting rearrangement of the film. Its form is of a sort that in HSE06 is almost never as stable as charge +1, except in Ga-rich films with no In.", "r²SCAN": 0.0}, {"member": "cell 4, site 168", "note": "Its form leaves a lasting rearrangement of the film. Its form is of a sort that in HSE06 is almost never as stable as charge +1, except in Ga-rich films with no In.", "r²SCAN": 2.0}, {"member": "cell 4, site 97", "note": "Its form leaves a lasting rearrangement of the film. Its form is of a sort that in HSE06 is almost never as stable as charge +1, except in Ga-rich films with no In.", "r²SCAN": 1.0}, {"member": "cell 5, site 104", "note": "Its form is of a sort that in HSE06 is almost never as stable as charge +1, except in Ga-rich films with no In.", "r²SCAN": 0.0}, {"member": "cell 5, site 122", "note": "Its form leaves a lasting rearrangement of the film. Its form lies over another that a wider search found at its site. Its form is of a sort that in HSE06 is almost never as stable as charge +1, except in Ga-rich films with no In.", "r²SCAN": -2.0}, {"member": "cell 5, site 133", "note": "Its form is shallow in r²SCAN, and may ionise in a larger cell. Its form lies over another that a wider search found at its site. Its form is of a sort that in HSE06 is almost never as stable as charge +1, except in Ga-rich films with no In.", "r²SCAN": -1.0}, {"member": "cell 5, site 133, from a search of the whole cell", "note": "Its form leaves a lasting rearrangement of the film. Its form is of a sort that in HSE06 is almost never as stable as charge +1, except in Ga-rich films with no In.", "r²SCAN": -2.0}, {"member": "cell 5, site 98", "note": "Its form is shallow in r²SCAN, and may ionise in a larger cell. Its form leaves a lasting rearrangement of the film. Its form is of a sort that in HSE06 is almost never as stable as charge +1, except in Ga-rich films with no In.", "r²SCAN": 0.0}, {"member": "cell 6, site 103", "note": "Its form is shallow in r²SCAN, and may ionise in a larger cell. Its form is of a sort that in HSE06 is almost never as stable as charge +1, except in Ga-rich films with no In.", "r²SCAN": 0.0}, {"member": "cell 6, site 116", "note": "Its form leaves a lasting rearrangement of the film. Its form is of a sort that in HSE06 is almost never as stable as charge +1, except in Ga-rich films with no In.", "r²SCAN": 0.0}, {"member": "cell 6, site 147", "note": "Its form leaves a lasting rearrangement of the film. Its form is of a sort that in HSE06 is almost never as stable as charge +1, except in Ga-rich films with no In.", "r²SCAN": 0.0}, {"member": "cell 6, site 72", "note": "Its form leaves a lasting rearrangement of the film. Its form is of a sort that in HSE06 is almost never as stable as charge +1, except in Ga-rich films with no In.", "r²SCAN": 0.0}, {"member": "cell 7, site 124", "note": "Its form lies over another that a wider search found at its site. Its form is of a sort that in HSE06 is almost never as stable as charge +1, except in Ga-rich films with no In. Its form relaxes to another structure in HSE06.", "r²SCAN": 0.0}, {"member": "cell 7, site 160", "note": "Its form is shallow in r²SCAN, and may ionise in a larger cell. Its form leaves a lasting rearrangement of the film. Its form is of a sort that in HSE06 is almost never as stable as charge +1, except in Ga-rich films with no In.", "r²SCAN": 0.0}, {"member": "cell 7, site 93", "note": "Its form is shallow in r²SCAN, and may ionise in a larger cell. Its form is of a sort that in HSE06 is almost never as stable as charge +1, except in Ga-rich films with no In.", "r²SCAN": 0.0}, {"member": "cell 7, site 98", "note": "Its form leaves a lasting rearrangement of the film. Its form is of a sort that in HSE06 is almost never as stable as charge +1, except in Ga-rich films with no In.", "r²SCAN": 0.0}, {"member": "cell 8, site 117", "note": "Its form is of a sort that in HSE06 is almost never as stable as charge +1, except in Ga-rich films with no In.", "r²SCAN": -3.0}, {"member": "cell 8, site 119", "note": "Its form lies over another that a wider search found at its site. Its form is of a sort that in HSE06 is almost never as stable as charge +1, except in Ga-rich films with no In.", "r²SCAN": -2.0}, {"member": "cell 8, site 137", "note": "Its form is of a sort that in HSE06 is almost never as stable as charge +1, except in Ga-rich films with no In.", "r²SCAN": -3.0}, {"member": "cell 8, site 164", "note": "Its form is of a sort that in HSE06 is almost never as stable as charge +1, except in Ga-rich films with no In.", "r²SCAN": 0.0}]}, {"quantity": "the change from the perfect film in the mean initial-state shift of the O other than a hydroxyl's within 4 Å of the defect at charge +1, in eV", "methods_and_checks": ["Plane-wave PAW DFT in VASP 6.6.1, with the potentials In_d, Ga_d_GW, Zn, O and H, at 450 eV, in a periodic amorphous cell of about 72 metal atoms, made self-consistent at the one k-point (¼, ¼, ¼). Each run begins with a rough one in PBEsol, which in a charged cell gives a BRMIX warning, as it starts from neutral atoms. Every run is a single point at a structure that r²SCAN relaxed in our DFT code, in a cell that a learned potential had quenched. A defect's structure is a minimum from a search about one site. It needn't be the lowest there, nor its charge the stable one. The cell has one defect for about 100 O, and a uniform background cancels any charge. Its O are matched to the perfect film's by the least movement, which also names any vacant site, and a distance from the defect is from the nearest of that site and its H. r²SCAN and LAK are meta-GGAs, and HSE06 is a screened hybrid. A shift is a core electron's binding energy, as XPS sees it, less its element's mean in the perfect cell. An initial-state shift has no hole, and is that of the depth of r²SCAN's 1s level, for the metals too. A shift with the hole comes from the cost in total energy of taking an electron from one atom's O 1s, In 3d, Ga 2p or Zn 2p shell and out of the cell, while the valence electrons relax, without spin, and the atoms and the other core electrons are held. That cost less the 1s level's depth is set against its mean over eight O, or two atoms of that metal, drawn at random from the perfect cell, and the difference is added to the initial-state shift. A defect's cell is aligned with the perfect one on the levels of the half of the atoms that lie furthest from the defect. The atoms described are any hydroxyl's O, the nearest metal to any H on metal and, where electrons are trapped, the nearby metal or pair of metals whose spheres gain most s electrons in r²SCAN. Beside an H, those must also match the metals that hold the electrons in our DFT code. If that leaves no O or no metal, the most changed one is added, which is that within 4 Å whose 1s level the defect moves most, up or down. In, Ga and Zn count as bonded to O within 2.65, 2.35 and 2.5 Å, and to H within 2.45, 2.2 and 2.25, and H to O within 1.3. An initial-state shift can have the wrong sign beside a defect: in our first 450 or so defects, r²SCAN's hole added 0.4 to 1.0 eV at a hydroxyl, and took 0.3 to 1.0 eV from a metal with trapped electrons, 0.2 ± 0.1 from a hydride's metal and 0.1 ± 0.2 from an O beside a vacancy. Beside a charged defect that was alone, with no free carriers, the shifts would be roughly 0.2 eV higher for each positive charge and lower for each negative one, which can be 100% of them, and that isn't added. The few drawn atoms leave the zero of the shifts with a hole unsure by about 0.04 eV, or 8% of a shift of 0.5 eV. In five defects' cells, a cutoff of 600 eV or four k-points moved r²SCAN's shifts by at most 0.01 eV, or 2% of their mean size. Between gases, such shifts were within about 5% of those of PySCF with all electrons, though each metal had only two or three gases. No larger cell was tried, and no second code has repeated a film. Against hydroxyls' measured O 1s shifts in eight crystalline hydroxides and oxyhydroxides, r²SCAN's were 14% (0.16 eV) off on average, mostly too small, which passes our bar of 25%. LAK's and HSE06's were 12% off. In amorphous InGaZnO₄, ZnGa₂O₄ and ZnAl₂O₄, seven separations of O 1s from a metal's line, less the same in that metal's own oxide, were 92% (0.23 eV) off in r²SCAN, which misses that bar, though the sources themselves scatter by 0.1 to 0.3 eV. The shifts of metal–metal bonds in GaSe and InSe had the right sign and were 33% too small, but are too few for a test. No shift at a vacancy or a hydride was checked."], "members": [{"member": "cell 1, site 162"}, {"member": "cell 1, site 167"}, {"member": "cell 1, site 82", "r²SCAN": 0.16}, {"member": "cell 1, site 86", "r²SCAN": 0.16}, {"member": "cell 2, site 117", "r²SCAN": 0.14}, {"member": "cell 2, site 132", "note": "Its form leaves a lasting rearrangement of the film.", "r²SCAN": 0.0}, {"member": "cell 2, site 158", "note": "Its form lies over another that a wider search found at its site.", "r²SCAN": 0.16}, {"member": "cell 2, site 93", "r²SCAN": 0.14}, {"member": "cell 3, site 101"}, {"member": "cell 3, site 127", "note": "Its form lies over another that a wider search found at its site.", "r²SCAN": 0.11}, {"member": "cell 3, site 137", "r²SCAN": 0.05}, {"member": "cell 3, site 169", "r²SCAN": 0.03}, {"member": "cell 4, site 146"}, {"member": "cell 4, site 163", "note": "Its form leaves a lasting rearrangement of the film.", "r²SCAN": 0.18}, {"member": "cell 4, site 168", "note": "Its form leaves a lasting rearrangement of the film.", "r²SCAN": 0.06}, {"member": "cell 4, site 97", "note": "Its form leaves a lasting rearrangement of the film.", "r²SCAN": 0.1}, {"member": "cell 5, site 104", "r²SCAN": 0.1}, {"member": "cell 5, site 122"}, {"member": "cell 5, site 133"}, {"member": "cell 5, site 98", "note": "Its form leaves a lasting rearrangement of the film.", "r²SCAN": 0.06}, {"member": "cell 6, site 103"}, {"member": "cell 6, site 116", "note": "Its form leaves a lasting rearrangement of the film.", "r²SCAN": 0.08}, {"member": "cell 6, site 147", "note": "Its form leaves a lasting rearrangement of the film.", "r²SCAN": 0.06}, {"member": "cell 6, site 72", "note": "Its form lies over another that a wider search found at its site."}, {"member": "cell 6, site 72, from a later search", "note": "Its form leaves a lasting rearrangement of the film."}, {"member": "cell 7, site 124", "r²SCAN": 0.14}, {"member": "cell 7, site 160", "note": "Its form leaves a lasting rearrangement of the film. Its form relaxes to another structure in HSE06."}, {"member": "cell 7, site 93", "note": "Its form lies over another that a wider search found at its site.", "r²SCAN": 0.11}, {"member": "cell 7, site 93, from a later search"}, {"member": "cell 7, site 98", "r²SCAN": 0.05}, {"member": "cell 8, site 117", "r²SCAN": 0.09}, {"member": "cell 8, site 119", "r²SCAN": -0.01}, {"member": "cell 8, site 137", "r²SCAN": 0.11}, {"member": "cell 8, site 164", "r²SCAN": 0.09}]}, {"quantity": "the change from the perfect film in the number of the cell's O other than a hydroxyl's with an initial-state shift of over +0.8 eV at charge +1", "methods_and_checks": ["Plane-wave PAW DFT in VASP 6.6.1, with the potentials In_d, Ga_d_GW, Zn, O and H, at 450 eV, in a periodic amorphous cell of about 72 metal atoms, made self-consistent at the one k-point (¼, ¼, ¼). Each run begins with a rough one in PBEsol, which in a charged cell gives a BRMIX warning, as it starts from neutral atoms. Every run is a single point at a structure that r²SCAN relaxed in our DFT code, in a cell that a learned potential had quenched. A defect's structure is a minimum from a search about one site. It needn't be the lowest there, nor its charge the stable one. The cell has one defect for about 100 O, and a uniform background cancels any charge. Its O are matched to the perfect film's by the least movement, which also names any vacant site, and a distance from the defect is from the nearest of that site and its H. r²SCAN and LAK are meta-GGAs, and HSE06 is a screened hybrid. A shift is a core electron's binding energy, as XPS sees it, less its element's mean in the perfect cell. An initial-state shift has no hole, and is that of the depth of r²SCAN's 1s level, for the metals too. A shift with the hole comes from the cost in total energy of taking an electron from one atom's O 1s, In 3d, Ga 2p or Zn 2p shell and out of the cell, while the valence electrons relax, without spin, and the atoms and the other core electrons are held. That cost less the 1s level's depth is set against its mean over eight O, or two atoms of that metal, drawn at random from the perfect cell, and the difference is added to the initial-state shift. A defect's cell is aligned with the perfect one on the levels of the half of the atoms that lie furthest from the defect. The atoms described are any hydroxyl's O, the nearest metal to any H on metal and, where electrons are trapped, the nearby metal or pair of metals whose spheres gain most s electrons in r²SCAN. Beside an H, those must also match the metals that hold the electrons in our DFT code. If that leaves no O or no metal, the most changed one is added, which is that within 4 Å whose 1s level the defect moves most, up or down. In, Ga and Zn count as bonded to O within 2.65, 2.35 and 2.5 Å, and to H within 2.45, 2.2 and 2.25, and H to O within 1.3. An initial-state shift can have the wrong sign beside a defect: in our first 450 or so defects, r²SCAN's hole added 0.4 to 1.0 eV at a hydroxyl, and took 0.3 to 1.0 eV from a metal with trapped electrons, 0.2 ± 0.1 from a hydride's metal and 0.1 ± 0.2 from an O beside a vacancy. Beside a charged defect that was alone, with no free carriers, the shifts would be roughly 0.2 eV higher for each positive charge and lower for each negative one, which can be 100% of them, and that isn't added. The few drawn atoms leave the zero of the shifts with a hole unsure by about 0.04 eV, or 8% of a shift of 0.5 eV. In five defects' cells, a cutoff of 600 eV or four k-points moved r²SCAN's shifts by at most 0.01 eV, or 2% of their mean size. Between gases, such shifts were within about 5% of those of PySCF with all electrons, though each metal had only two or three gases. No larger cell was tried, and no second code has repeated a film. Against hydroxyls' measured O 1s shifts in eight crystalline hydroxides and oxyhydroxides, r²SCAN's were 14% (0.16 eV) off on average, mostly too small, which passes our bar of 25%. LAK's and HSE06's were 12% off. In amorphous InGaZnO₄, ZnGa₂O₄ and ZnAl₂O₄, seven separations of O 1s from a metal's line, less the same in that metal's own oxide, were 92% (0.23 eV) off in r²SCAN, which misses that bar, though the sources themselves scatter by 0.1 to 0.3 eV. The shifts of metal–metal bonds in GaSe and InSe had the right sign and were 33% too small, but are too few for a test. No shift at a vacancy or a hydride was checked."], "members": [{"member": "cell 1, site 162", "r²SCAN": 0.0}, {"member": "cell 1, site 167", "r²SCAN": 4.0}, {"member": "cell 1, site 82", "r²SCAN": 2.0}, {"member": "cell 1, site 86", "r²SCAN": 1.0}, {"member": "cell 2, site 117", "r²SCAN": 0.0}, {"member": "cell 2, site 132", "note": "Its form leaves a lasting rearrangement of the film.", "r²SCAN": 1.0}, {"member": "cell 2, site 158", "note": "Its form lies over another that a wider search found at its site.", "r²SCAN": 1.0}, {"member": "cell 2, site 93", "r²SCAN": 0.0}, {"member": "cell 3, site 101", "r²SCAN": 3.0}, {"member": "cell 3, site 127", "note": "Its form lies over another that a wider search found at its site.", "r²SCAN": -1.0}, {"member": "cell 3, site 137", "r²SCAN": -1.0}, {"member": "cell 3, site 169", "r²SCAN": -1.0}, {"member": "cell 4, site 146", "r²SCAN": 0.0}, {"member": "cell 4, site 163", "note": "Its form leaves a lasting rearrangement of the film.", "r²SCAN": 2.0}, {"member": "cell 4, site 168", "note": "Its form leaves a lasting rearrangement of the film.", "r²SCAN": 1.0}, {"member": "cell 4, site 97", "note": "Its form leaves a lasting rearrangement of the film.", "r²SCAN": 1.0}, {"member": "cell 5, site 104", "r²SCAN": 0.0}, {"member": "cell 5, site 122", "r²SCAN": 0.0}, {"member": "cell 5, site 133", "r²SCAN": -1.0}, {"member": "cell 5, site 98", "note": "Its form leaves a lasting rearrangement of the film.", "r²SCAN": 0.0}, {"member": "cell 6, site 103", "r²SCAN": 1.0}, {"member": "cell 6, site 116", "note": "Its form leaves a lasting rearrangement of the film.", "r²SCAN": 1.0}, {"member": "cell 6, site 147", "note": "Its form leaves a lasting rearrangement of the film.", "r²SCAN": 0.0}, {"member": "cell 6, site 72", "note": "Its form lies over another that a wider search found at its site.", "r²SCAN": 1.0}, {"member": "cell 6, site 72, from a later search", "note": "Its form leaves a lasting rearrangement of the film.", "r²SCAN": 0.0}, {"member": "cell 7, site 124", "r²SCAN": 3.0}, {"member": "cell 7, site 160", "note": "Its form leaves a lasting rearrangement of the film. Its form relaxes to another structure in HSE06.", "r²SCAN": 0.0}, {"member": "cell 7, site 93", "note": "Its form lies over another that a wider search found at its site.", "r²SCAN": 1.0}, {"member": "cell 7, site 93, from a later search", "r²SCAN": 0.0}, {"member": "cell 7, site 98", "r²SCAN": 1.0}, {"member": "cell 8, site 117", "r²SCAN": -1.0}, {"member": "cell 8, site 119", "r²SCAN": -2.0}, {"member": "cell 8, site 137", "r²SCAN": 0.0}, {"member": "cell 8, site 164", "r²SCAN": -2.0}]}, {"quantity": "the Ga 2p shift of a metal with a share of the trapped electrons at charge −1 (with two electrons trapped on metals), with the hole, in eV", "methods_and_checks": ["Plane-wave PAW DFT in VASP 6.6.1, with the potentials In_d, Ga_d_GW, Zn, O and H, at 450 eV, in a periodic amorphous cell of about 72 metal atoms, made self-consistent at the one k-point (¼, ¼, ¼). Each run begins with a rough one in PBEsol, which in a charged cell gives a BRMIX warning, as it starts from neutral atoms. Every run is a single point at a structure that r²SCAN relaxed in our DFT code, in a cell that a learned potential had quenched. A defect's structure is a minimum from a search about one site. It needn't be the lowest there, nor its charge the stable one. The cell has one defect for about 100 O, and a uniform background cancels any charge. Its O are matched to the perfect film's by the least movement, which also names any vacant site, and a distance from the defect is from the nearest of that site and its H. r²SCAN and LAK are meta-GGAs, and HSE06 is a screened hybrid. A shift is a core electron's binding energy, as XPS sees it, less its element's mean in the perfect cell. An initial-state shift has no hole, and is that of the depth of r²SCAN's 1s level, for the metals too. A shift with the hole comes from the cost in total energy of taking an electron from one atom's O 1s, In 3d, Ga 2p or Zn 2p shell and out of the cell, while the valence electrons relax, without spin, and the atoms and the other core electrons are held. That cost less the 1s level's depth is set against its mean over eight O, or two atoms of that metal, drawn at random from the perfect cell, and the difference is added to the initial-state shift. A defect's cell is aligned with the perfect one on the levels of the half of the atoms that lie furthest from the defect. The atoms described are any hydroxyl's O, the nearest metal to any H on metal and, where electrons are trapped, the nearby metal or pair of metals whose spheres gain most s electrons in r²SCAN. Beside an H, those must also match the metals that hold the electrons in our DFT code. If that leaves no O or no metal, the most changed one is added, which is that within 4 Å whose 1s level the defect moves most, up or down. In, Ga and Zn count as bonded to O within 2.65, 2.35 and 2.5 Å, and to H within 2.45, 2.2 and 2.25, and H to O within 1.3. An initial-state shift can have the wrong sign beside a defect: in our first 450 or so defects, r²SCAN's hole added 0.4 to 1.0 eV at a hydroxyl, and took 0.3 to 1.0 eV from a metal with trapped electrons, 0.2 ± 0.1 from a hydride's metal and 0.1 ± 0.2 from an O beside a vacancy. Beside a charged defect that was alone, with no free carriers, the shifts would be roughly 0.2 eV higher for each positive charge and lower for each negative one, which can be 100% of them, and that isn't added. The few drawn atoms leave the zero of the shifts with a hole unsure by about 0.04 eV, or 8% of a shift of 0.5 eV. In five defects' cells, a cutoff of 600 eV or four k-points moved r²SCAN's shifts by at most 0.01 eV, or 2% of their mean size. Between gases, such shifts were within about 5% of those of PySCF with all electrons, though each metal had only two or three gases. No larger cell was tried, and no second code has repeated a film. Against hydroxyls' measured O 1s shifts in eight crystalline hydroxides and oxyhydroxides, r²SCAN's were 14% (0.16 eV) off on average, mostly too small, which passes our bar of 25%. LAK's and HSE06's were 12% off. In amorphous InGaZnO₄, ZnGa₂O₄ and ZnAl₂O₄, seven separations of O 1s from a metal's line, less the same in that metal's own oxide, were 92% (0.23 eV) off in r²SCAN, which misses that bar, though the sources themselves scatter by 0.1 to 0.3 eV. The shifts of metal–metal bonds in GaSe and InSe had the right sign and were 33% too small, but are too few for a test. No shift at a vacancy or a hydride was checked."], "members": [{"member": "cell 1, site 162, Ga 43 (3 O)", "note": "Its form is shallow in r²SCAN, and may ionise in a larger cell. Its form lies over another that a wider search found at its site. Its form is of a sort that in HSE06 is almost never as stable as charge +1, except in Ga-rich films with no In.", "r²SCAN": -0.74, "LAK": -0.8, "HSE06": -0.82}, {"member": "cell 1, site 167, Ga 50 (3 O)", "note": "Its form is of a sort that in HSE06 is almost never as stable as charge +1, except in Ga-rich films with no In.", "LAK": -0.3, "HSE06": -0.34}, {"member": "cell 1, site 167, Ga 56 (3 O)", "note": "Its form is of a sort that in HSE06 is almost never as stable as charge +1, except in Ga-rich films with no In.", "r²SCAN": -0.82, "LAK": -0.86, "HSE06": -0.88}, {"member": "cell 1, site 82, Ga 30 (3 O)", "note": "Its form leaves a lasting rearrangement of the film. Its form is of a sort that in HSE06 is almost never as stable as charge +1, except in Ga-rich films with no In.", "r²SCAN": -0.84, "LAK": -0.9, "HSE06": -0.88}, {"member": "cell 1, site 86, Ga 40 (3 O)", "note": "Its form is shallow in r²SCAN, and may ionise in a larger cell. Its form is of a sort that in HSE06 is almost never as stable as charge +1, except in Ga-rich films with no In.", "r²SCAN": -0.7, "LAK": -0.72, "HSE06": -0.74}, {"note": "Its form is shallow in r²SCAN, and may ionise in a larger cell. Its form is of a sort that in HSE06 is almost never as stable as charge +1, except in Ga-rich films with no In."}, {"note": "Its form leaves a lasting rearrangement of the film. Its form is of a sort that in HSE06 is almost never as stable as charge +1, except in Ga-rich films with no In."}, {"note": "Its form leaves a lasting rearrangement of the film. Its form is of a sort that in HSE06 is almost never as stable as charge +1, except in Ga-rich films with no In.", "HSE06": -0.5}, {"note": "Its form leaves a lasting rearrangement of the film. Its form is of a sort that in HSE06 is almost never as stable as charge +1, except in Ga-rich films with no In."}, {"member": "cell 5, site 104, Ga 47 (3 O)", "note": "Its form is of a sort that in HSE06 is almost never as stable as charge +1, except in Ga-rich films with no In.", "HSE06": -0.56}, {"member": "cell 5, site 122, Ga 25 (3 O)", "note": "Its form leaves a lasting rearrangement of the film. Its form lies over another that a wider search found at its site. Its form is of a sort that in HSE06 is almost never as stable as charge +1, except in Ga-rich films with no In.", "HSE06": -0.43}, {"member": "cell 5, site 122, Ga 56 (3 O)", "note": "Its form leaves a lasting rearrangement of the film. Its form lies over another that a wider search found at its site. Its form is of a sort that in HSE06 is almost never as stable as charge +1, except in Ga-rich films with no In.", "r²SCAN": -0.37, "LAK": -0.4}, {"member": "cell 5, site 133, from a search of the whole cell, Ga 51 (3 O)", "note": "Its form leaves a lasting rearrangement of the film. Its form is of a sort that in HSE06 is almost never as stable as charge +1, except in Ga-rich films with no In."}, {"note": "Its form leaves a lasting rearrangement of the film. Its form is of a sort that in HSE06 is almost never as stable as charge +1, except in Ga-rich films with no In.", "r²SCAN": 0.11}, {"member": "cell 6, site 147, Ga 56 (3 O)", "note": "Its form leaves a lasting rearrangement of the film. Its form is of a sort that in HSE06 is almost never as stable as charge +1, except in Ga-rich films with no In.", "r²SCAN": -0.3, "HSE06": -0.32}, {"member": "cell 6, site 72, Ga 56 (3 O)", "note": "Its form leaves a lasting rearrangement of the film. Its form is of a sort that in HSE06 is almost never as stable as charge +1, except in Ga-rich films with no In.", "r²SCAN": -0.34, "LAK": -0.38}, {"member": "cell 7, site 124, Ga 30 (4 O)", "note": "Its form lies over another that a wider search found at its site. Its form is of a sort that in HSE06 is almost never as stable as charge +1, except in Ga-rich films with no In. Its form relaxes to another structure in HSE06.", "r²SCAN": -0.57, "HSE06": -0.61}, {"member": "cell 7, site 124, Ga 53 (3 O)", "note": "Its form lies over another that a wider search found at its site. Its form is of a sort that in HSE06 is almost never as stable as charge +1, except in Ga-rich films with no In. Its form relaxes to another structure in HSE06.", "LAK": -0.88, "HSE06": -0.88}, {"member": "cell 7, site 93, Ga 26 (3 O)", "note": "Its form is shallow in r²SCAN, and may ionise in a larger cell. Its form is of a sort that in HSE06 is almost never as stable as charge +1, except in Ga-rich films with no In.", "r²SCAN": -0.96, "LAK": -1.03, "HSE06": -1.0}, {"member": "cell 7, site 98, Ga 46 (3 O)", "note": "Its form leaves a lasting rearrangement of the film. Its form is of a sort that in HSE06 is almost never as stable as charge +1, except in Ga-rich films with no In.", "LAK": -0.81}]}, {"quantity": "the In 3d shift of a metal with a share of the trapped electrons at charge −1 (with two electrons trapped on metals), with the hole, in eV", "methods_and_checks": ["Plane-wave PAW DFT in VASP 6.6.1, with the potentials In_d, Ga_d_GW, Zn, O and H, at 450 eV, in a periodic amorphous cell of about 72 metal atoms, made self-consistent at the one k-point (¼, ¼, ¼). Each run begins with a rough one in PBEsol, which in a charged cell gives a BRMIX warning, as it starts from neutral atoms. Every run is a single point at a structure that r²SCAN relaxed in our DFT code, in a cell that a learned potential had quenched. A defect's structure is a minimum from a search about one site. It needn't be the lowest there, nor its charge the stable one. The cell has one defect for about 100 O, and a uniform background cancels any charge. Its O are matched to the perfect film's by the least movement, which also names any vacant site, and a distance from the defect is from the nearest of that site and its H. r²SCAN and LAK are meta-GGAs, and HSE06 is a screened hybrid. A shift is a core electron's binding energy, as XPS sees it, less its element's mean in the perfect cell. An initial-state shift has no hole, and is that of the depth of r²SCAN's 1s level, for the metals too. A shift with the hole comes from the cost in total energy of taking an electron from one atom's O 1s, In 3d, Ga 2p or Zn 2p shell and out of the cell, while the valence electrons relax, without spin, and the atoms and the other core electrons are held. That cost less the 1s level's depth is set against its mean over eight O, or two atoms of that metal, drawn at random from the perfect cell, and the difference is added to the initial-state shift. A defect's cell is aligned with the perfect one on the levels of the half of the atoms that lie furthest from the defect. The atoms described are any hydroxyl's O, the nearest metal to any H on metal and, where electrons are trapped, the nearby metal or pair of metals whose spheres gain most s electrons in r²SCAN. Beside an H, those must also match the metals that hold the electrons in our DFT code. If that leaves no O or no metal, the most changed one is added, which is that within 4 Å whose 1s level the defect moves most, up or down. In, Ga and Zn count as bonded to O within 2.65, 2.35 and 2.5 Å, and to H within 2.45, 2.2 and 2.25, and H to O within 1.3. An initial-state shift can have the wrong sign beside a defect: in our first 450 or so defects, r²SCAN's hole added 0.4 to 1.0 eV at a hydroxyl, and took 0.3 to 1.0 eV from a metal with trapped electrons, 0.2 ± 0.1 from a hydride's metal and 0.1 ± 0.2 from an O beside a vacancy. Beside a charged defect that was alone, with no free carriers, the shifts would be roughly 0.2 eV higher for each positive charge and lower for each negative one, which can be 100% of them, and that isn't added. The few drawn atoms leave the zero of the shifts with a hole unsure by about 0.04 eV, or 8% of a shift of 0.5 eV. In five defects' cells, a cutoff of 600 eV or four k-points moved r²SCAN's shifts by at most 0.01 eV, or 2% of their mean size. Between gases, such shifts were within about 5% of those of PySCF with all electrons, though each metal had only two or three gases. No larger cell was tried, and no second code has repeated a film. Against hydroxyls' measured O 1s shifts in eight crystalline hydroxides and oxyhydroxides, r²SCAN's were 14% (0.16 eV) off on average, mostly too small, which passes our bar of 25%. LAK's and HSE06's were 12% off. In amorphous InGaZnO₄, ZnGa₂O₄ and ZnAl₂O₄, seven separations of O 1s from a metal's line, less the same in that metal's own oxide, were 92% (0.23 eV) off in r²SCAN, which misses that bar, though the sources themselves scatter by 0.1 to 0.3 eV. The shifts of metal–metal bonds in GaSe and InSe had the right sign and were 33% too small, but are too few for a test. No shift at a vacancy or a hydride was checked."], "members": [{"member": "cell 1, site 162, In 17 (4 O)", "note": "Its form is shallow in r²SCAN, and may ionise in a larger cell. Its form lies over another that a wider search found at its site. Its form is of a sort that in HSE06 is almost never as stable as charge +1, except in Ga-rich films with no In.", "r²SCAN": -0.56, "LAK": -0.57, "HSE06": -0.64}, {"member": "cell 1, site 82, In 12 (4 O)", "note": "Its form leaves a lasting rearrangement of the film. Its form is of a sort that in HSE06 is almost never as stable as charge +1, except in Ga-rich films with no In."}, {"member": "cell 1, site 86, In 2 (4 O)", "note": "Its form is shallow in r²SCAN, and may ionise in a larger cell. Its form is of a sort that in HSE06 is almost never as stable as charge +1, except in Ga-rich films with no In.", "r²SCAN": -0.37, "HSE06": -0.45}, {"note": "Its form is shallow in r²SCAN, and may ionise in a larger cell. Its form is of a sort that in HSE06 is almost never as stable as charge +1, except in Ga-rich films with no In."}, {"member": "cell 2, site 132, In 4 (3 O)", "note": "Its form lies over another that a wider search found at its site. Its form is of a sort that in HSE06 is almost never as stable as charge +1, except in Ga-rich films with no In.", "r²SCAN": -0.38, "LAK": -0.38, "HSE06": -0.38}, {"member": "cell 2, site 132, from a search of the whole cell, In 23 (4 O)", "note": "Its form is of a sort that in HSE06 is almost never as stable as charge +1, except in Ga-rich films with no In. Its form relaxes to another structure in HSE06.", "r²SCAN": -0.23}, {"member": "cell 2, site 132, from a search of the whole cell, In 4 (3 O)", "note": "Its form is of a sort that in HSE06 is almost never as stable as charge +1, except in Ga-rich films with no In. Its form relaxes to another structure in HSE06.", "LAK": -0.32}, {"note": "Its form leaves a lasting rearrangement of the film. Its form is of a sort that in HSE06 is almost never as stable as charge +1, except in Ga-rich films with no In."}, {"member": "cell 2, site 93, In 15 (5 O)", "note": "Its form is shallow in r²SCAN, and may ionise in a larger cell. Its form is of a sort that in HSE06 is almost never as stable as charge +1, except in Ga-rich films with no In."}, {"member": "cell 3, site 101, In 13 (3 O)", "note": "Its form is shallow in r²SCAN, and may ionise in a larger cell. Its form leaves a lasting rearrangement of the film. Its form is of a sort that in HSE06 is almost never as stable as charge +1, except in Ga-rich films with no In.", "r²SCAN": -0.86, "HSE06": -0.94}, {"member": "cell 3, site 127, In 11 (4 O)", "note": "Its form is shallow in r²SCAN, and may ionise in a larger cell. Its form is of a sort that in HSE06 is almost never as stable as charge +1, except in Ga-rich films with no In.", "r²SCAN": -0.77, "LAK": -0.79, "HSE06": -0.84}, {"member": "cell 3, site 137, In 11 (4 O)", "note": "Its form is shallow in r²SCAN, and may ionise in a larger cell. Its form is of a sort that in HSE06 is almost never as stable as charge +1, except in Ga-rich films with no In.", "LAK": -1.37, "HSE06": -1.6}, {"member": "cell 3, site 169, In 23 (5 O)", "note": "Its form is shallow in r²SCAN, and may ionise in a larger cell. Its form lies over another that a wider search found at its site. Its form is of a sort that in HSE06 is almost never as stable as charge +1, except in Ga-rich films with no In.", "r²SCAN": -0.6, "LAK": -0.65, "HSE06": -0.67}, {"member": "cell 3, site 169, In 3 (4 O)", "note": "Its form is shallow in r²SCAN, and may ionise in a larger cell. Its form lies over another that a wider search found at its site. Its form is of a sort that in HSE06 is almost never as stable as charge +1, except in Ga-rich films with no In.", "r²SCAN": -0.57}, {"member": "cell 4, site 146, In 17 (4 O)", "note": "Its form is shallow in r²SCAN, and may ionise in a larger cell. Its form is of a sort that in HSE06 is almost never as stable as charge +1, except in Ga-rich films with no In.", "r²SCAN": -0.6, "LAK": -0.59, "HSE06": -0.68}, {"note": "Its form leaves a lasting rearrangement of the film. Its form is of a sort that in HSE06 is almost never as stable as charge +1, except in Ga-rich films with no In.", "r²SCAN": -0.01, "LAK": -0.01, "HSE06": -0.04}, {"member": "cell 4, site 97, In 1 (3 O)", "note": "Its form leaves a lasting rearrangement of the film. Its form is of a sort that in HSE06 is almost never as stable as charge +1, except in Ga-rich films with no In.", "HSE06": -0.43}, {"member": "cell 4, site 97, In 17 (4 O)", "note": "Its form leaves a lasting rearrangement of the film. Its form is of a sort that in HSE06 is almost never as stable as charge +1, except in Ga-rich films with no In.", "r²SCAN": -0.1, "LAK": -0.09, "HSE06": -0.11}, {"member": "cell 5, site 104, In 5 (3 O)", "note": "Its form is of a sort that in HSE06 is almost never as stable as charge +1, except in Ga-rich films with no In.", "r²SCAN": -0.3, "LAK": -0.32, "HSE06": -0.32}, {"member": "cell 5, site 133, In 21 (4 O)", "note": "Its form is shallow in r²SCAN, and may ionise in a larger cell. Its form lies over another that a wider search found at its site. Its form is of a sort that in HSE06 is almost never as stable as charge +1, except in Ga-rich films with no In.", "r²SCAN": -0.74, "HSE06": -0.88}, {"member": "cell 5, site 98, In 11 (4 O)", "note": "Its form is shallow in r²SCAN, and may ionise in a larger cell. Its form leaves a lasting rearrangement of the film. Its form is of a sort that in HSE06 is almost never as stable as charge +1, except in Ga-rich films with no In.", "LAK": -0.64, "HSE06": -0.7}, {"member": "cell 6, site 103, In 8 (4 O)", "note": "Its form is shallow in r²SCAN, and may ionise in a larger cell. Its form is of a sort that in HSE06 is almost never as stable as charge +1, except in Ga-rich films with no In.", "r²SCAN": -0.99, "LAK": -0.94, "HSE06": -1.17}, {"note": "Its form leaves a lasting rearrangement of the film. Its form is of a sort that in HSE06 is almost never as stable as charge +1, except in Ga-rich films with no In.", "r²SCAN": -0.2, "LAK": -0.23, "HSE06": -0.22}, {"member": "cell 6, site 147, In 22 (5 O)", "note": "Its form leaves a lasting rearrangement of the film. Its form is of a sort that in HSE06 is almost never as stable as charge +1, except in Ga-rich films with no In.", "r²SCAN": -0.07, "LAK": -0.06}, {"member": "cell 6, site 72, In 22 (5 O)", "note": "Its form leaves a lasting rearrangement of the film. Its form is of a sort that in HSE06 is almost never as stable as charge +1, except in Ga-rich films with no In.", "r²SCAN": -0.02, "LAK": -0.02, "HSE06": -0.07}, {"note": "Its form is shallow in r²SCAN, and may ionise in a larger cell. Its form leaves a lasting rearrangement of the film. Its form is of a sort that in HSE06 is almost never as stable as charge +1, except in Ga-rich films with no In.", "r²SCAN": -0.64, "LAK": -0.65, "HSE06": -0.72}, {"member": "cell 7, site 93, In 17 (4 O)", "note": "Its form is shallow in r²SCAN, and may ionise in a larger cell. Its form is of a sort that in HSE06 is almost never as stable as charge +1, except in Ga-rich films with no In.", "LAK": -0.97, "HSE06": -1.0}, {"member": "cell 7, site 98, In 2 (4 O)", "note": "Its form leaves a lasting rearrangement of the film. Its form is of a sort that in HSE06 is almost never as stable as charge +1, except in Ga-rich films with no In.", "r²SCAN": -0.34}, {"note": "Its form is of a sort that in HSE06 is almost never as stable as charge +1, except in Ga-rich films with no In.", "LAK": -0.22, "HSE06": -0.28}, {"member": "cell 8, site 119, In 22 (3 O)", "note": "Its form lies over another that a wider search found at its site. Its form is of a sort that in HSE06 is almost never as stable as charge +1, except in Ga-rich films with no In.", "r²SCAN": -0.38, "LAK": -0.32, "HSE06": -0.44}, {"member": "cell 8, site 137, In 22 (4 O)", "note": "Its form is of a sort that in HSE06 is almost never as stable as charge +1, except in Ga-rich films with no In.", "LAK": -0.2}, {"member": "cell 8, site 164, In 3 (4 O)", "note": "Its form is of a sort that in HSE06 is almost never as stable as charge +1, except in Ga-rich films with no In.", "r²SCAN": -0.32, "LAK": -0.34}, {"member": "cell 8, site 164, In 7 (4 O)", "note": "Its form is of a sort that in HSE06 is almost never as stable as charge +1, except in Ga-rich films with no In.", "HSE06": -0.74}]}, {"quantity": "the In 3d shift of the nearest metal to an H on metal at charge −1, with the hole, in eV", "methods_and_checks": ["Plane-wave PAW DFT in VASP 6.6.1, with the potentials In_d, Ga_d_GW, Zn, O and H, at 450 eV, in a periodic amorphous cell of about 72 metal atoms, made self-consistent at the one k-point (¼, ¼, ¼). Each run begins with a rough one in PBEsol, which in a charged cell gives a BRMIX warning, as it starts from neutral atoms. Every run is a single point at a structure that r²SCAN relaxed in our DFT code, in a cell that a learned potential had quenched. A defect's structure is a minimum from a search about one site. It needn't be the lowest there, nor its charge the stable one. The cell has one defect for about 100 O, and a uniform background cancels any charge. Its O are matched to the perfect film's by the least movement, which also names any vacant site, and a distance from the defect is from the nearest of that site and its H. r²SCAN and LAK are meta-GGAs, and HSE06 is a screened hybrid. A shift is a core electron's binding energy, as XPS sees it, less its element's mean in the perfect cell. An initial-state shift has no hole, and is that of the depth of r²SCAN's 1s level, for the metals too. A shift with the hole comes from the cost in total energy of taking an electron from one atom's O 1s, In 3d, Ga 2p or Zn 2p shell and out of the cell, while the valence electrons relax, without spin, and the atoms and the other core electrons are held. That cost less the 1s level's depth is set against its mean over eight O, or two atoms of that metal, drawn at random from the perfect cell, and the difference is added to the initial-state shift. A defect's cell is aligned with the perfect one on the levels of the half of the atoms that lie furthest from the defect. The atoms described are any hydroxyl's O, the nearest metal to any H on metal and, where electrons are trapped, the nearby metal or pair of metals whose spheres gain most s electrons in r²SCAN. Beside an H, those must also match the metals that hold the electrons in our DFT code. If that leaves no O or no metal, the most changed one is added, which is that within 4 Å whose 1s level the defect moves most, up or down. In, Ga and Zn count as bonded to O within 2.65, 2.35 and 2.5 Å, and to H within 2.45, 2.2 and 2.25, and H to O within 1.3. An initial-state shift can have the wrong sign beside a defect: in our first 450 or so defects, r²SCAN's hole added 0.4 to 1.0 eV at a hydroxyl, and took 0.3 to 1.0 eV from a metal with trapped electrons, 0.2 ± 0.1 from a hydride's metal and 0.1 ± 0.2 from an O beside a vacancy. Beside a charged defect that was alone, with no free carriers, the shifts would be roughly 0.2 eV higher for each positive charge and lower for each negative one, which can be 100% of them, and that isn't added. The few drawn atoms leave the zero of the shifts with a hole unsure by about 0.04 eV, or 8% of a shift of 0.5 eV. In five defects' cells, a cutoff of 600 eV or four k-points moved r²SCAN's shifts by at most 0.01 eV, or 2% of their mean size. Between gases, such shifts were within about 5% of those of PySCF with all electrons, though each metal had only two or three gases. No larger cell was tried, and no second code has repeated a film. Against hydroxyls' measured O 1s shifts in eight crystalline hydroxides and oxyhydroxides, r²SCAN's were 14% (0.16 eV) off on average, mostly too small, which passes our bar of 25%. LAK's and HSE06's were 12% off. In amorphous InGaZnO₄, ZnGa₂O₄ and ZnAl₂O₄, seven separations of O 1s from a metal's line, less the same in that metal's own oxide, were 92% (0.23 eV) off in r²SCAN, which misses that bar, though the sources themselves scatter by 0.1 to 0.3 eV. The shifts of metal–metal bonds in GaSe and InSe had the right sign and were 33% too small, but are too few for a test. No shift at a vacancy or a hydride was checked."], "members": [{"member": "cell 1, site 162, In 17 (5 O and 1 H)", "note": "Its form is of a sort that usually isn't the lowest at this charge.", "r²SCAN": -0.08, "LAK": -0.06, "HSE06": -0.08}, {"note": "Its form is of a sort that usually isn't the lowest at this charge."}, {"note": "Its form leaves a lasting rearrangement of the film. Its form is of a sort that usually isn't the lowest at this charge.", "HSE06": 0.14}, {"note": "Its form is of a sort that usually isn't the lowest at this charge.", "r²SCAN": -0.19, "LAK": -0.19, "HSE06": -0.19}, {"member": "cell 5, site 104, In 14 (5 O and 1 H)", "note": "Its form leaves a lasting rearrangement of the film. Its form is of a sort that usually isn't the lowest at this charge.", "LAK": -0.59, "HSE06": -0.56}, {"note": "Its form leaves a lasting rearrangement of the film. Its form is of a sort that usually isn't the lowest at this charge.", "LAK": -0.16, "HSE06": -0.14}, {"member": "cell 6, site 72, In 20 (5 O and 1 H)", "note": "Its form is of a sort that usually isn't the lowest at this charge.", "LAK": -0.2}, {"member": "cell 7, site 124, In 19 (4 O and 1 H)", "note": "Its form leaves a lasting rearrangement of the film. Its form is of a sort that usually isn't the lowest at this charge.", "HSE06": -0.4}, {"note": "Its form leaves a lasting rearrangement of the film. Its form is of a sort that usually isn't the lowest at this charge. Its form relaxes to another structure in HSE06.", "r²SCAN": 0.33, "LAK": 0.32}, {"note": "Its form lies over another that a wider search found at its site. Its form is of a sort that usually isn't the lowest at this charge.", "r²SCAN": 0.59}, {"member": "cell 8, site 119, In 20 (5 O and 1 H)", "note": "Its form is of a sort that usually isn't the lowest at this charge. Its form relaxes to another structure in HSE06.", "r²SCAN": 0.03, "LAK": 0.06, "HSE06": 0.01}]}, {"quantity": "the In 3d shift of the most changed metal within 4 Å at charge +1, with the hole, in eV", "methods_and_checks": ["Plane-wave PAW DFT in VASP 6.6.1, with the potentials In_d, Ga_d_GW, Zn, O and H, at 450 eV, in a periodic amorphous cell of about 72 metal atoms, made self-consistent at the one k-point (¼, ¼, ¼). Each run begins with a rough one in PBEsol, which in a charged cell gives a BRMIX warning, as it starts from neutral atoms. Every run is a single point at a structure that r²SCAN relaxed in our DFT code, in a cell that a learned potential had quenched. A defect's structure is a minimum from a search about one site. It needn't be the lowest there, nor its charge the stable one. The cell has one defect for about 100 O, and a uniform background cancels any charge. Its O are matched to the perfect film's by the least movement, which also names any vacant site, and a distance from the defect is from the nearest of that site and its H. r²SCAN and LAK are meta-GGAs, and HSE06 is a screened hybrid. A shift is a core electron's binding energy, as XPS sees it, less its element's mean in the perfect cell. An initial-state shift has no hole, and is that of the depth of r²SCAN's 1s level, for the metals too. A shift with the hole comes from the cost in total energy of taking an electron from one atom's O 1s, In 3d, Ga 2p or Zn 2p shell and out of the cell, while the valence electrons relax, without spin, and the atoms and the other core electrons are held. That cost less the 1s level's depth is set against its mean over eight O, or two atoms of that metal, drawn at random from the perfect cell, and the difference is added to the initial-state shift. A defect's cell is aligned with the perfect one on the levels of the half of the atoms that lie furthest from the defect. The atoms described are any hydroxyl's O, the nearest metal to any H on metal and, where electrons are trapped, the nearby metal or pair of metals whose spheres gain most s electrons in r²SCAN. Beside an H, those must also match the metals that hold the electrons in our DFT code. If that leaves no O or no metal, the most changed one is added, which is that within 4 Å whose 1s level the defect moves most, up or down. In, Ga and Zn count as bonded to O within 2.65, 2.35 and 2.5 Å, and to H within 2.45, 2.2 and 2.25, and H to O within 1.3. An initial-state shift can have the wrong sign beside a defect: in our first 450 or so defects, r²SCAN's hole added 0.4 to 1.0 eV at a hydroxyl, and took 0.3 to 1.0 eV from a metal with trapped electrons, 0.2 ± 0.1 from a hydride's metal and 0.1 ± 0.2 from an O beside a vacancy. Beside a charged defect that was alone, with no free carriers, the shifts would be roughly 0.2 eV higher for each positive charge and lower for each negative one, which can be 100% of them, and that isn't added. The few drawn atoms leave the zero of the shifts with a hole unsure by about 0.04 eV, or 8% of a shift of 0.5 eV. In five defects' cells, a cutoff of 600 eV or four k-points moved r²SCAN's shifts by at most 0.01 eV, or 2% of their mean size. Between gases, such shifts were within about 5% of those of PySCF with all electrons, though each metal had only two or three gases. No larger cell was tried, and no second code has repeated a film. Against hydroxyls' measured O 1s shifts in eight crystalline hydroxides and oxyhydroxides, r²SCAN's were 14% (0.16 eV) off on average, mostly too small, which passes our bar of 25%. LAK's and HSE06's were 12% off. In amorphous InGaZnO₄, ZnGa₂O₄ and ZnAl₂O₄, seven separations of O 1s from a metal's line, less the same in that metal's own oxide, were 92% (0.23 eV) off in r²SCAN, which misses that bar, though the sources themselves scatter by 0.1 to 0.3 eV. The shifts of metal–metal bonds in GaSe and InSe had the right sign and were 33% too small, but are too few for a test. No shift at a vacancy or a hydride was checked."], "members": [{"member": "cell 1, site 162, In 22 (5 O)", "r²SCAN": 0.65, "LAK": 0.7}, {"member": "cell 1, site 82, In 1 (6 O)", "r²SCAN": 0.07, "LAK": 0.09, "HSE06": 0.07}, {"member": "cell 2, site 132, In 3 (6 O)", "note": "Its form leaves a lasting rearrangement of the film.", "HSE06": -0.2}, {"member": "cell 3, site 101, In 15 (6 O)", "r²SCAN": 0.22, "HSE06": 0.23}, {"member": "cell 3, site 169, In 19 (6 O)"}, {"note": "Its form leaves a lasting rearrangement of the film.", "r²SCAN": 0.1, "HSE06": 0.1}, {"member": "cell 5, site 104, In 1 (6 O)"}, {"note": "Its form leaves a lasting rearrangement of the film. Its form relaxes to another structure in HSE06.", "r²SCAN": 0.03, "LAK": 0.04, "HSE06": 0.03}, {"member": "cell 7, site 93, In 10 (5 O)", "note": "Its form lies over another that a wider search found at its site.", "r²SCAN": 0.19, "LAK": 0.16, "HSE06": 0.22}, {"member": "cell 7, site 93, from a later search, In 2 (6 O)", "r²SCAN": 0.17, "LAK": 0.16, "HSE06": 0.18}, {"member": "cell 8, site 137, In 1 (5 O)", "HSE06": 0.17}, {"member": "cell 8, site 164, In 7 (4 O)", "r²SCAN": 0.06, "LAK": 0.08, "HSE06": 0.07}]}, {"quantity": "the O 1s shift of a hydroxyl's O at charge −1 (with two electrons trapped on metals), with the hole, in eV", "methods_and_checks": ["Plane-wave PAW DFT in VASP 6.6.1, with the potentials In_d, Ga_d_GW, Zn, O and H, at 450 eV, in a periodic amorphous cell of about 72 metal atoms, made self-consistent at the one k-point (¼, ¼, ¼). Each run begins with a rough one in PBEsol, which in a charged cell gives a BRMIX warning, as it starts from neutral atoms. Every run is a single point at a structure that r²SCAN relaxed in our DFT code, in a cell that a learned potential had quenched. A defect's structure is a minimum from a search about one site. It needn't be the lowest there, nor its charge the stable one. The cell has one defect for about 100 O, and a uniform background cancels any charge. Its O are matched to the perfect film's by the least movement, which also names any vacant site, and a distance from the defect is from the nearest of that site and its H. r²SCAN and LAK are meta-GGAs, and HSE06 is a screened hybrid. A shift is a core electron's binding energy, as XPS sees it, less its element's mean in the perfect cell. An initial-state shift has no hole, and is that of the depth of r²SCAN's 1s level, for the metals too. A shift with the hole comes from the cost in total energy of taking an electron from one atom's O 1s, In 3d, Ga 2p or Zn 2p shell and out of the cell, while the valence electrons relax, without spin, and the atoms and the other core electrons are held. That cost less the 1s level's depth is set against its mean over eight O, or two atoms of that metal, drawn at random from the perfect cell, and the difference is added to the initial-state shift. A defect's cell is aligned with the perfect one on the levels of the half of the atoms that lie furthest from the defect. The atoms described are any hydroxyl's O, the nearest metal to any H on metal and, where electrons are trapped, the nearby metal or pair of metals whose spheres gain most s electrons in r²SCAN. Beside an H, those must also match the metals that hold the electrons in our DFT code. If that leaves no O or no metal, the most changed one is added, which is that within 4 Å whose 1s level the defect moves most, up or down. In, Ga and Zn count as bonded to O within 2.65, 2.35 and 2.5 Å, and to H within 2.45, 2.2 and 2.25, and H to O within 1.3. An initial-state shift can have the wrong sign beside a defect: in our first 450 or so defects, r²SCAN's hole added 0.4 to 1.0 eV at a hydroxyl, and took 0.3 to 1.0 eV from a metal with trapped electrons, 0.2 ± 0.1 from a hydride's metal and 0.1 ± 0.2 from an O beside a vacancy. Beside a charged defect that was alone, with no free carriers, the shifts would be roughly 0.2 eV higher for each positive charge and lower for each negative one, which can be 100% of them, and that isn't added. The few drawn atoms leave the zero of the shifts with a hole unsure by about 0.04 eV, or 8% of a shift of 0.5 eV. In five defects' cells, a cutoff of 600 eV or four k-points moved r²SCAN's shifts by at most 0.01 eV, or 2% of their mean size. Between gases, such shifts were within about 5% of those of PySCF with all electrons, though each metal had only two or three gases. No larger cell was tried, and no second code has repeated a film. Against hydroxyls' measured O 1s shifts in eight crystalline hydroxides and oxyhydroxides, r²SCAN's were 14% (0.16 eV) off on average, mostly too small, which passes our bar of 25%. LAK's and HSE06's were 12% off. In amorphous InGaZnO₄, ZnGa₂O₄ and ZnAl₂O₄, seven separations of O 1s from a metal's line, less the same in that metal's own oxide, were 92% (0.23 eV) off in r²SCAN, which misses that bar, though the sources themselves scatter by 0.1 to 0.3 eV. The shifts of metal–metal bonds in GaSe and InSe had the right sign and were 33% too small, but are too few for a test. No shift at a vacancy or a hydride was checked."], "members": [{"member": "cell 1, site 162, O 110 (InGa)", "note": "Its form is shallow in r²SCAN, and may ionise in a larger cell. Its form lies over another that a wider search found at its site. Its form is of a sort that in HSE06 is almost never as stable as charge +1, except in Ga-rich films with no In.", "r²SCAN": 1.26, "LAK": 1.38, "HSE06": 1.27}, {"member": "cell 1, site 167, O 120 (Ga2Zn)", "note": "Its form is of a sort that in HSE06 is almost never as stable as charge +1, except in Ga-rich films with no In.", "r²SCAN": 1.25, "LAK": 1.36, "HSE06": 1.26}, {"member": "cell 1, site 82, O 102 (In2Zn)", "note": "Its form leaves a lasting rearrangement of the film. Its form is of a sort that in HSE06 is almost never as stable as charge +1, except in Ga-rich films with no In.", "r²SCAN": 0.34, "LAK": 0.44}, {"member": "cell 1, site 86, O 99 (Ga2)", "note": "Its form is shallow in r²SCAN, and may ionise in a larger cell. Its form is of a sort that in HSE06 is almost never as stable as charge +1, except in Ga-rich films with no In.", "LAK": 0.84, "HSE06": 0.7}, {"note": "Its form is shallow in r²SCAN, and may ionise in a larger cell. Its form is of a sort that in HSE06 is almost never as stable as charge +1, except in Ga-rich films with no In.", "HSE06": 0.7}, {"member": "cell 2, site 132, O 101 (InGa)", "note": "Its form lies over another that a wider search found at its site. Its form is of a sort that in HSE06 is almost never as stable as charge +1, except in Ga-rich films with no In.", "HSE06": 0.61}, {"member": "cell 2, site 132, from a search of the whole cell, O 101 (InGa)", "note": "Its form is of a sort that in HSE06 is almost never as stable as charge +1, except in Ga-rich films with no In. Its form relaxes to another structure in HSE06.", "LAK": 0.81}, {"note": "Its form leaves a lasting rearrangement of the film. Its form is of a sort that in HSE06 is almost never as stable as charge +1, except in Ga-rich films with no In.", "HSE06": 0.3}, {"note": "Its form is shallow in r²SCAN, and may ionise in a larger cell. Its form is of a sort that in HSE06 is almost never as stable as charge +1, except in Ga-rich films with no In."}, {"member": "cell 3, site 101, O 143 (InZn)", "note": "Its form is shallow in r²SCAN, and may ionise in a larger cell. Its form leaves a lasting rearrangement of the film. Its form is of a sort that in HSE06 is almost never as stable as charge +1, except in Ga-rich films with no In.", "r²SCAN": 0.7, "LAK": 0.8}, {"member": "cell 3, site 127, O 75 (Ga2)", "note": "Its form is shallow in r²SCAN, and may ionise in a larger cell. Its form is of a sort that in HSE06 is almost never as stable as charge +1, except in Ga-rich films with no In.", "r²SCAN": 2.27, "LAK": 2.38, "HSE06": 2.32}, {"member": "cell 3, site 137, O 122 (In2Ga)", "note": "Its form is shallow in r²SCAN, and may ionise in a larger cell. Its form is of a sort that in HSE06 is almost never as stable as charge +1, except in Ga-rich films with no In.", "r²SCAN": 1.67, "LAK": 1.78, "HSE06": 1.63}, {"member": "cell 3, site 169, O 152 (In2Ga)", "note": "Its form is shallow in r²SCAN, and may ionise in a larger cell. Its form lies over another that a wider search found at its site. Its form is of a sort that in HSE06 is almost never as stable as charge +1, except in Ga-rich films with no In.", "r²SCAN": 1.42, "LAK": 1.56, "HSE06": 1.41}, {"member": "cell 4, site 146, O 78 (Ga3)", "note": "Its form is shallow in r²SCAN, and may ionise in a larger cell. Its form is of a sort that in HSE06 is almost never as stable as charge +1, except in Ga-rich films with no In.", "r²SCAN": 1.35, "LAK": 1.46}, {"note": "Its form leaves a lasting rearrangement of the film. Its form is of a sort that in HSE06 is almost never as stable as charge +1, except in Ga-rich films with no In.", "r²SCAN": 1.09, "LAK": 1.19, "HSE06": 1.09}, {"note": "Its form leaves a lasting rearrangement of the film. Its form is of a sort that in HSE06 is almost never as stable as charge +1, except in Ga-rich films with no In.", "LAK": 0.88}, {"member": "cell 4, site 97, O 124 (InGa)", "note": "Its form leaves a lasting rearrangement of the film. Its form is of a sort that in HSE06 is almost never as stable as charge +1, except in Ga-rich films with no In.", "LAK": 0.55}, {"member": "cell 5, site 104, O 138 (Zn2)", "note": "Its form is of a sort that in HSE06 is almost never as stable as charge +1, except in Ga-rich films with no In.", "r²SCAN": 0.32, "LAK": 0.4}, {"member": "cell 5, site 122, O 128 (InGa)", "note": "Its form leaves a lasting rearrangement of the film. Its form lies over another that a wider search found at its site. Its form is of a sort that in HSE06 is almost never as stable as charge +1, except in Ga-rich films with no In.", "r²SCAN": -0.06, "LAK": 0.03, "HSE06": -0.08}, {"member": "cell 5, site 133, O 133 (InGa)", "note": "Its form is shallow in r²SCAN, and may ionise in a larger cell. Its form lies over another that a wider search found at its site. Its form is of a sort that in HSE06 is almost never as stable as charge +1, except in Ga-rich films with no In.", "r²SCAN": 0.65, "LAK": 0.77}, {"member": "cell 5, site 133, from a search of the whole cell, O 91 (In3)", "note": "Its form leaves a lasting rearrangement of the film. Its form is of a sort that in HSE06 is almost never as stable as charge +1, except in Ga-rich films with no In.", "r²SCAN": 1.19}, {"member": "cell 5, site 98, O 155 (In3)", "note": "Its form is shallow in r²SCAN, and may ionise in a larger cell. Its form leaves a lasting rearrangement of the film. Its form is of a sort that in HSE06 is almost never as stable as charge +1, except in Ga-rich films with no In.", "r²SCAN": 0.61, "LAK": 0.7, "HSE06": 0.6}, {"member": "cell 6, site 103, O 142 (InZn)", "note": "Its form is shallow in r²SCAN, and may ionise in a larger cell. Its form is of a sort that in HSE06 is almost never as stable as charge +1, except in Ga-rich films with no In.", "r²SCAN": 0.67, "LAK": 0.8}, {"note": "Its form leaves a lasting rearrangement of the film. Its form is of a sort that in HSE06 is almost never as stable as charge +1, except in Ga-rich films with no In.", "r²SCAN": 0.52, "LAK": 0.57, "HSE06": 0.48}, {"member": "cell 6, site 147, O 125 (GaZn)", "note": "Its form leaves a lasting rearrangement of the film. Its form is of a sort that in HSE06 is almost never as stable as charge +1, except in Ga-rich films with no In.", "r²SCAN": 0.68, "HSE06": 0.65}, {"member": "cell 6, site 72, O 79 (In2Ga)", "note": "Its form leaves a lasting rearrangement of the film. Its form is of a sort that in HSE06 is almost never as stable as charge +1, except in Ga-rich films with no In.", "r²SCAN": 1.36, "LAK": 1.44, "HSE06": 1.36}, {"member": "cell 7, site 124, O 86 (InGa)", "note": "Its form lies over another that a wider search found at its site. Its form is of a sort that in HSE06 is almost never as stable as charge +1, except in Ga-rich films with no In. Its form relaxes to another structure in HSE06.", "LAK": 0.98, "HSE06": 0.9}, {"note": "Its form is shallow in r²SCAN, and may ionise in a larger cell. Its form leaves a lasting rearrangement of the film. Its form is of a sort that in HSE06 is almost never as stable as charge +1, except in Ga-rich films with no In.", "r²SCAN": 1.57, "LAK": 1.67, "HSE06": 1.57}, {"member": "cell 7, site 93, O 170 (GaZn)", "note": "Its form is shallow in r²SCAN, and may ionise in a larger cell. Its form is of a sort that in HSE06 is almost never as stable as charge +1, except in Ga-rich films with no In.", "LAK": 1.31, "HSE06": 1.2}, {"member": "cell 7, site 98, O 87 (InGaZn)", "note": "Its form leaves a lasting rearrangement of the film. Its form is of a sort that in HSE06 is almost never as stable as charge +1, except in Ga-rich films with no In.", "r²SCAN": 0.67, "HSE06": 0.65}, {"note": "Its form is of a sort that in HSE06 is almost never as stable as charge +1, except in Ga-rich films with no In.", "r²SCAN": 0.82, "LAK": 0.93, "HSE06": 0.81}, {"member": "cell 8, site 119, O 133 (InGaZn)", "note": "Its form lies over another that a wider search found at its site. Its form is of a sort that in HSE06 is almost never as stable as charge +1, except in Ga-rich films with no In.", "r²SCAN": 1.03, "LAK": 1.12, "HSE06": 0.98}, {"note": "Its form is of a sort that in HSE06 is almost never as stable as charge +1, except in Ga-rich films with no In.", "r²SCAN": 1.77, "LAK": 1.92, "HSE06": 1.77}, {"member": "cell 8, site 164, O 91 (In2Ga)", "note": "Its form is of a sort that in HSE06 is almost never as stable as charge +1, except in Ga-rich films with no In.", "LAK": 0.86}]}, {"quantity": "the O 1s shift of a hydroxyl's O at charge +1, with the hole, in eV", "methods_and_checks": ["Plane-wave PAW DFT in VASP 6.6.1, with the potentials In_d, Ga_d_GW, Zn, O and H, at 450 eV, in a periodic amorphous cell of about 72 metal atoms, made self-consistent at the one k-point (¼, ¼, ¼). Each run begins with a rough one in PBEsol, which in a charged cell gives a BRMIX warning, as it starts from neutral atoms. Every run is a single point at a structure that r²SCAN relaxed in our DFT code, in a cell that a learned potential had quenched. A defect's structure is a minimum from a search about one site. It needn't be the lowest there, nor its charge the stable one. The cell has one defect for about 100 O, and a uniform background cancels any charge. Its O are matched to the perfect film's by the least movement, which also names any vacant site, and a distance from the defect is from the nearest of that site and its H. r²SCAN and LAK are meta-GGAs, and HSE06 is a screened hybrid. A shift is a core electron's binding energy, as XPS sees it, less its element's mean in the perfect cell. An initial-state shift has no hole, and is that of the depth of r²SCAN's 1s level, for the metals too. A shift with the hole comes from the cost in total energy of taking an electron from one atom's O 1s, In 3d, Ga 2p or Zn 2p shell and out of the cell, while the valence electrons relax, without spin, and the atoms and the other core electrons are held. That cost less the 1s level's depth is set against its mean over eight O, or two atoms of that metal, drawn at random from the perfect cell, and the difference is added to the initial-state shift. A defect's cell is aligned with the perfect one on the levels of the half of the atoms that lie furthest from the defect. The atoms described are any hydroxyl's O, the nearest metal to any H on metal and, where electrons are trapped, the nearby metal or pair of metals whose spheres gain most s electrons in r²SCAN. Beside an H, those must also match the metals that hold the electrons in our DFT code. If that leaves no O or no metal, the most changed one is added, which is that within 4 Å whose 1s level the defect moves most, up or down. In, Ga and Zn count as bonded to O within 2.65, 2.35 and 2.5 Å, and to H within 2.45, 2.2 and 2.25, and H to O within 1.3. An initial-state shift can have the wrong sign beside a defect: in our first 450 or so defects, r²SCAN's hole added 0.4 to 1.0 eV at a hydroxyl, and took 0.3 to 1.0 eV from a metal with trapped electrons, 0.2 ± 0.1 from a hydride's metal and 0.1 ± 0.2 from an O beside a vacancy. Beside a charged defect that was alone, with no free carriers, the shifts would be roughly 0.2 eV higher for each positive charge and lower for each negative one, which can be 100% of them, and that isn't added. The few drawn atoms leave the zero of the shifts with a hole unsure by about 0.04 eV, or 8% of a shift of 0.5 eV. In five defects' cells, a cutoff of 600 eV or four k-points moved r²SCAN's shifts by at most 0.01 eV, or 2% of their mean size. Between gases, such shifts were within about 5% of those of PySCF with all electrons, though each metal had only two or three gases. No larger cell was tried, and no second code has repeated a film. Against hydroxyls' measured O 1s shifts in eight crystalline hydroxides and oxyhydroxides, r²SCAN's were 14% (0.16 eV) off on average, mostly too small, which passes our bar of 25%. LAK's and HSE06's were 12% off. In amorphous InGaZnO₄, ZnGa₂O₄ and ZnAl₂O₄, seven separations of O 1s from a metal's line, less the same in that metal's own oxide, were 92% (0.23 eV) off in r²SCAN, which misses that bar, though the sources themselves scatter by 0.1 to 0.3 eV. The shifts of metal–metal bonds in GaSe and InSe had the right sign and were 33% too small, but are too few for a test. No shift at a vacancy or a hydride was checked."], "members": [{"r²SCAN": 1.42, "LAK": 1.59, "HSE06": 1.44}, {"member": "cell 1, site 167, O 120 (Ga2Zn)", "r²SCAN": 1.55, "LAK": 1.65, "HSE06": 1.58}, {"member": "cell 1, site 82, O 90 (In3)", "r²SCAN": 1.45, "LAK": 1.64, "HSE06": 1.47}, {"member": "cell 1, site 86, O 148 (InGa)", "r²SCAN": 1.76, "LAK": 1.93, "HSE06": 1.8}, {"r²SCAN": 2.07, "LAK": 2.16, "HSE06": 2.08}, {"member": "cell 2, site 132, O 101 (InGa)", "note": "Its form leaves a lasting rearrangement of the film.", "r²SCAN": 1.06, "HSE06": 1.07}, {"note": "Its form lies over another that a wider search found at its site.", "r²SCAN": 2.09, "LAK": 2.2, "HSE06": 2.13}, {"member": "cell 2, site 93, O 93 (InGa)", "LAK": 1.44}, {"member": "cell 3, site 101, O 143 (In2Zn)", "r²SCAN": 1.5, "LAK": 1.63, "HSE06": 1.54}, {"member": "cell 3, site 127, O 79 (Ga2)", "note": "Its form lies over another that a wider search found at its site.", "LAK": 1.59}, {"member": "cell 3, site 137, O 171 (In2Ga)", "r²SCAN": 1.47, "LAK": 1.61, "HSE06": 1.5}, {"member": "cell 3, site 169, O 152 (In2Ga)", "r²SCAN": 1.47, "LAK": 1.62, "HSE06": 1.49}, {"member": "cell 4, site 146, O 78 (Ga3)", "LAK": 1.44}, {"note": "Its form leaves a lasting rearrangement of the film.", "r²SCAN": 1.14, "LAK": 1.27, "HSE06": 1.14}, {"note": "Its form leaves a lasting rearrangement of the film."}, {"note": "Its form leaves a lasting rearrangement of the film.", "r²SCAN": 1.64, "LAK": 1.77, "HSE06": 1.66}, {"member": "cell 5, site 104, O 120 (InGaZn)", "LAK": 1.02}, {"member": "cell 5, site 122, O 88 (InGa)", "r²SCAN": 0.88, "LAK": 1.03}, {"member": "cell 5, site 133, O 133 (InGaZn)", "r²SCAN": 0.95, "LAK": 1.08, "HSE06": 0.97}, {"member": "cell 5, site 98, O 124 (In2Zn)", "note": "Its form leaves a lasting rearrangement of the film.", "r²SCAN": 1.0, "LAK": 1.12, "HSE06": 1.0}, {"member": "cell 6, site 103, O 139 (InGa)", "r²SCAN": 1.14, "LAK": 1.29, "HSE06": 1.14}, {"note": "Its form leaves a lasting rearrangement of the film.", "r²SCAN": 0.94, "LAK": 1.08, "HSE06": 0.94}, {"note": "Its form leaves a lasting rearrangement of the film.", "r²SCAN": 1.25, "HSE06": 1.24}, {"member": "cell 6, site 72, O 150 (Ga2)", "note": "Its form lies over another that a wider search found at its site.", "r²SCAN": 2.17, "LAK": 2.27, "HSE06": 2.18}, {"member": "cell 6, site 72, from a later search, O 150 (Ga2)", "note": "Its form leaves a lasting rearrangement of the film.", "r²SCAN": 1.82, "LAK": 1.92, "HSE06": 1.82}, {"member": "cell 7, site 124, O 92 (InGa)", "r²SCAN": 1.75, "LAK": 1.9, "HSE06": 1.79}, {"note": "Its form leaves a lasting rearrangement of the film. Its form relaxes to another structure in HSE06.", "HSE06": 0.9}, {"member": "cell 7, site 93, O 93 (In3)", "note": "Its form lies over another that a wider search found at its site.", "r²SCAN": 1.4, "LAK": 1.51, "HSE06": 1.42}, {"member": "cell 7, site 93, from a later search, O 166 (In2Zn)", "LAK": 1.24, "HSE06": 1.17}, {"member": "cell 7, site 98, O 87 (InGa2)", "r²SCAN": 1.36, "LAK": 1.46, "HSE06": 1.38}, {"r²SCAN": 1.72, "LAK": 1.86, "HSE06": 1.74}, {"member": "cell 8, site 137, O 84 (In3)", "r²SCAN": 1.47, "LAK": 1.62}, {"member": "cell 8, site 164, O 115 (InGa)", "r²SCAN": 0.88, "LAK": 1.0}]}, {"quantity": "the O 1s shift of the most changed O within 4 Å at charge −1, with the hole, in eV", "methods_and_checks": ["Plane-wave PAW DFT in VASP 6.6.1, with the potentials In_d, Ga_d_GW, Zn, O and H, at 450 eV, in a periodic amorphous cell of about 72 metal atoms, made self-consistent at the one k-point (¼, ¼, ¼). Each run begins with a rough one in PBEsol, which in a charged cell gives a BRMIX warning, as it starts from neutral atoms. Every run is a single point at a structure that r²SCAN relaxed in our DFT code, in a cell that a learned potential had quenched. A defect's structure is a minimum from a search about one site. It needn't be the lowest there, nor its charge the stable one. The cell has one defect for about 100 O, and a uniform background cancels any charge. Its O are matched to the perfect film's by the least movement, which also names any vacant site, and a distance from the defect is from the nearest of that site and its H. r²SCAN and LAK are meta-GGAs, and HSE06 is a screened hybrid. A shift is a core electron's binding energy, as XPS sees it, less its element's mean in the perfect cell. An initial-state shift has no hole, and is that of the depth of r²SCAN's 1s level, for the metals too. A shift with the hole comes from the cost in total energy of taking an electron from one atom's O 1s, In 3d, Ga 2p or Zn 2p shell and out of the cell, while the valence electrons relax, without spin, and the atoms and the other core electrons are held. That cost less the 1s level's depth is set against its mean over eight O, or two atoms of that metal, drawn at random from the perfect cell, and the difference is added to the initial-state shift. A defect's cell is aligned with the perfect one on the levels of the half of the atoms that lie furthest from the defect. The atoms described are any hydroxyl's O, the nearest metal to any H on metal and, where electrons are trapped, the nearby metal or pair of metals whose spheres gain most s electrons in r²SCAN. Beside an H, those must also match the metals that hold the electrons in our DFT code. If that leaves no O or no metal, the most changed one is added, which is that within 4 Å whose 1s level the defect moves most, up or down. In, Ga and Zn count as bonded to O within 2.65, 2.35 and 2.5 Å, and to H within 2.45, 2.2 and 2.25, and H to O within 1.3. An initial-state shift can have the wrong sign beside a defect: in our first 450 or so defects, r²SCAN's hole added 0.4 to 1.0 eV at a hydroxyl, and took 0.3 to 1.0 eV from a metal with trapped electrons, 0.2 ± 0.1 from a hydride's metal and 0.1 ± 0.2 from an O beside a vacancy. Beside a charged defect that was alone, with no free carriers, the shifts would be roughly 0.2 eV higher for each positive charge and lower for each negative one, which can be 100% of them, and that isn't added. The few drawn atoms leave the zero of the shifts with a hole unsure by about 0.04 eV, or 8% of a shift of 0.5 eV. In five defects' cells, a cutoff of 600 eV or four k-points moved r²SCAN's shifts by at most 0.01 eV, or 2% of their mean size. Between gases, such shifts were within about 5% of those of PySCF with all electrons, though each metal had only two or three gases. No larger cell was tried, and no second code has repeated a film. Against hydroxyls' measured O 1s shifts in eight crystalline hydroxides and oxyhydroxides, r²SCAN's were 14% (0.16 eV) off on average, mostly too small, which passes our bar of 25%. LAK's and HSE06's were 12% off. In amorphous InGaZnO₄, ZnGa₂O₄ and ZnAl₂O₄, seven separations of O 1s from a metal's line, less the same in that metal's own oxide, were 92% (0.23 eV) off in r²SCAN, which misses that bar, though the sources themselves scatter by 0.1 to 0.3 eV. The shifts of metal–metal bonds in GaSe and InSe had the right sign and were 33% too small, but are too few for a test. No shift at a vacancy or a hydride was checked."], "members": [{"member": "cell 1, site 162, O 166 (InGa2)", "note": "Its form is of a sort that usually isn't the lowest at this charge.", "r²SCAN": -0.55, "LAK": -0.55, "HSE06": -0.56}, {"member": "cell 1, site 167, O 111 (In3Ga)", "note": "Its form leaves a lasting rearrangement of the film. Its form is of a sort that usually isn't the lowest at this charge.", "r²SCAN": -0.28}, {"member": "cell 1, site 82, O 102 (In3Zn)", "note": "Its form leaves a lasting rearrangement of the film. Its form is of a sort that usually isn't the lowest at this charge.", "LAK": -1.26, "HSE06": -1.24}, {"member": "cell 1, site 86, O 83 (GaZn2)", "note": "Its form is of a sort that usually isn't the lowest at this charge.", "r²SCAN": -0.07, "LAK": -0.08, "HSE06": -0.08}, {"note": "Its form is of a sort that usually isn't the lowest at this charge.", "LAK": -0.64, "HSE06": -0.65}, {"member": "cell 2, site 132, O 98 (InGa2)", "note": "Its form is of a sort that usually isn't the lowest at this charge.", "HSE06": -0.48}, {"note": "Its form is of a sort that usually isn't the lowest at this charge."}, {"member": "cell 2, site 93, O 159 (Ga4)", "note": "Its form leaves a lasting rearrangement of the film. Its form is of a sort that usually isn't the lowest at this charge.", "r²SCAN": 0.2, "LAK": 0.19, "HSE06": 0.18}, {"member": "cell 3, site 101, O 80 (Ga3)", "note": "Its form is of a sort that usually isn't the lowest at this charge.", "r²SCAN": 0.55, "LAK": 0.56}, {"member": "cell 3, site 127, O 127 (InGa2Zn)", "note": "Its form is of a sort that usually isn't the lowest at this charge.", "r²SCAN": -0.23, "LAK": -0.23}, {"member": "cell 3, site 137, O 132 (InGa2)", "note": "Its form leaves a lasting rearrangement of the film. Its form is of a sort that usually isn't the lowest at this charge.", "r²SCAN": 0.38, "LAK": 0.4}, {"member": "cell 3, site 169, O 81 (InGa2)", "note": "Its form is of a sort that usually isn't the lowest at this charge.", "r²SCAN": -0.09, "LAK": -0.1, "HSE06": -0.08}, {"member": "cell 4, site 146, O 142 (InGa2)", "note": "Its form leaves a lasting rearrangement of the film. Its form is of a sort that usually isn't the lowest at this charge.", "r²SCAN": -0.2, "LAK": -0.2, "HSE06": -0.22}, {"note": "Its form leaves a lasting rearrangement of the film. Its form is of a sort that usually isn't the lowest at this charge.", "HSE06": -0.33}, {"note": "Its form is of a sort that usually isn't the lowest at this charge.", "r²SCAN": -0.3, "LAK": -0.3, "HSE06": -0.32}, {"member": "cell 4, site 97, O 169 (InGa2)", "note": "Its form is of a sort that usually isn't the lowest at this charge.", "r²SCAN": -0.32, "LAK": -0.32, "HSE06": -0.34}, {"member": "cell 5, site 104, O 79 (InGa2)", "note": "Its form leaves a lasting rearrangement of the film. Its form is of a sort that usually isn't the lowest at this charge.", "r²SCAN": -1.0, "LAK": -1.0, "HSE06": -1.03}, {"member": "cell 5, site 122, O 84 (Ga3)", "note": "Its form is of a sort that usually isn't the lowest at this charge.", "r²SCAN": -0.11, "LAK": -0.11, "HSE06": -0.11}, {"member": "cell 5, site 133, O 170 (In2Ga)", "note": "Its form leaves a lasting rearrangement of the film. Its form is of a sort that usually isn't the lowest at this charge.", "r²SCAN": -0.67, "LAK": -0.7, "HSE06": -0.68}, {"member": "cell 5, site 98, O 131 (InGaZn)", "note": "Its form leaves a lasting rearrangement of the film. Its form is of a sort that usually isn't the lowest at this charge.", "r²SCAN": -1.13, "LAK": -1.15, "HSE06": -1.15}, {"member": "cell 6, site 103, O 85 (In2Ga)", "note": "Its form is of a sort that usually isn't the lowest at this charge.", "r²SCAN": -0.05, "LAK": -0.05, "HSE06": -0.04}, {"note": "Its form leaves a lasting rearrangement of the film. Its form is of a sort that usually isn't the lowest at this charge.", "r²SCAN": 0.33, "LAK": 0.34, "HSE06": 0.34}, {"member": "cell 6, site 147, O 135 (InGaZn)", "note": "Its form leaves a lasting rearrangement of the film. Its form is of a sort that usually isn't the lowest at this charge.", "r²SCAN": -0.43, "LAK": -0.43}, {"member": "cell 6, site 72, O 141 (In3Ga)", "note": "Its form is of a sort that usually isn't the lowest at this charge.", "r²SCAN": -0.3, "HSE06": -0.33}, {"member": "cell 7, site 124, O 172 (In2Ga)", "note": "Its form leaves a lasting rearrangement of the film. Its form is of a sort that usually isn't the lowest at this charge.", "r²SCAN": -0.28, "HSE06": -0.28}, {"note": "Its form leaves a lasting rearrangement of the film. Its form is of a sort that usually isn't the lowest at this charge. Its form relaxes to another structure in HSE06.", "r²SCAN": 0.11, "HSE06": 0.11}, {"member": "cell 7, site 93, O 170 (InGa2)", "note": "Its form is of a sort that usually isn't the lowest at this charge.", "r²SCAN": -0.45}, {"member": "cell 7, site 98, O 98 (InGa2)", "note": "Its form leaves a lasting rearrangement of the film. Its form is of a sort that usually isn't the lowest at this charge.", "LAK": -0.22}, {"note": "Its form lies over another that a wider search found at its site. Its form is of a sort that usually isn't the lowest at this charge.", "r²SCAN": -0.74}, {"member": "cell 8, site 119, O 72 (In3Zn)", "note": "Its form is of a sort that usually isn't the lowest at this charge. Its form relaxes to another structure in HSE06.", "r²SCAN": -0.51}, {"member": "cell 8, site 137, O 149 (In2Ga2)", "note": "Its form is of a sort that usually isn't the lowest at this charge.", "LAK": -0.28}, {"member": "cell 8, site 164, O 164 (In3Ga)", "note": "Its form leaves a lasting rearrangement of the film. Its form is of a sort that usually isn't the lowest at this charge.", "LAK": -0.34, "HSE06": -0.37}]}, {"quantity": "the Ga 2p shift of the nearest metal to an H on metal at charge −1, with the hole, in eV", "methods_and_checks": ["Plane-wave PAW DFT in VASP 6.6.1, with the potentials In_d, Ga_d_GW, Zn, O and H, at 450 eV, in a periodic amorphous cell of about 72 metal atoms, made self-consistent at the one k-point (¼, ¼, ¼). Each run begins with a rough one in PBEsol, which in a charged cell gives a BRMIX warning, as it starts from neutral atoms. Every run is a single point at a structure that r²SCAN relaxed in our DFT code, in a cell that a learned potential had quenched. A defect's structure is a minimum from a search about one site. It needn't be the lowest there, nor its charge the stable one. The cell has one defect for about 100 O, and a uniform background cancels any charge. Its O are matched to the perfect film's by the least movement, which also names any vacant site, and a distance from the defect is from the nearest of that site and its H. r²SCAN and LAK are meta-GGAs, and HSE06 is a screened hybrid. A shift is a core electron's binding energy, as XPS sees it, less its element's mean in the perfect cell. An initial-state shift has no hole, and is that of the depth of r²SCAN's 1s level, for the metals too. A shift with the hole comes from the cost in total energy of taking an electron from one atom's O 1s, In 3d, Ga 2p or Zn 2p shell and out of the cell, while the valence electrons relax, without spin, and the atoms and the other core electrons are held. That cost less the 1s level's depth is set against its mean over eight O, or two atoms of that metal, drawn at random from the perfect cell, and the difference is added to the initial-state shift. A defect's cell is aligned with the perfect one on the levels of the half of the atoms that lie furthest from the defect. The atoms described are any hydroxyl's O, the nearest metal to any H on metal and, where electrons are trapped, the nearby metal or pair of metals whose spheres gain most s electrons in r²SCAN. Beside an H, those must also match the metals that hold the electrons in our DFT code. If that leaves no O or no metal, the most changed one is added, which is that within 4 Å whose 1s level the defect moves most, up or down. In, Ga and Zn count as bonded to O within 2.65, 2.35 and 2.5 Å, and to H within 2.45, 2.2 and 2.25, and H to O within 1.3. An initial-state shift can have the wrong sign beside a defect: in our first 450 or so defects, r²SCAN's hole added 0.4 to 1.0 eV at a hydroxyl, and took 0.3 to 1.0 eV from a metal with trapped electrons, 0.2 ± 0.1 from a hydride's metal and 0.1 ± 0.2 from an O beside a vacancy. Beside a charged defect that was alone, with no free carriers, the shifts would be roughly 0.2 eV higher for each positive charge and lower for each negative one, which can be 100% of them, and that isn't added. The few drawn atoms leave the zero of the shifts with a hole unsure by about 0.04 eV, or 8% of a shift of 0.5 eV. In five defects' cells, a cutoff of 600 eV or four k-points moved r²SCAN's shifts by at most 0.01 eV, or 2% of their mean size. Between gases, such shifts were within about 5% of those of PySCF with all electrons, though each metal had only two or three gases. No larger cell was tried, and no second code has repeated a film. Against hydroxyls' measured O 1s shifts in eight crystalline hydroxides and oxyhydroxides, r²SCAN's were 14% (0.16 eV) off on average, mostly too small, which passes our bar of 25%. LAK's and HSE06's were 12% off. In amorphous InGaZnO₄, ZnGa₂O₄ and ZnAl₂O₄, seven separations of O 1s from a metal's line, less the same in that metal's own oxide, were 92% (0.23 eV) off in r²SCAN, which misses that bar, though the sources themselves scatter by 0.1 to 0.3 eV. The shifts of metal–metal bonds in GaSe and InSe had the right sign and were 33% too small, but are too few for a test. No shift at a vacancy or a hydride was checked."], "members": [{"member": "cell 1, site 167, Ga 50 (3 O and 1 H)", "note": "Its form leaves a lasting rearrangement of the film. Its form is of a sort that usually isn't the lowest at this charge.", "r²SCAN": -0.1, "LAK": -0.11}, {"member": "cell 1, site 82, Ga 30 (3 O and 1 H)", "note": "Its form leaves a lasting rearrangement of the film. Its form is of a sort that usually isn't the lowest at this charge.", "LAK": -0.32, "HSE06": -0.33}, {"member": "cell 2, site 132, Ga 59 (5 O and 1 H)", "note": "Its form is of a sort that usually isn't the lowest at this charge."}, {"member": "cell 2, site 93, Ga 47 (4 O and 1 H)", "note": "Its form leaves a lasting rearrangement of the film. Its form is of a sort that usually isn't the lowest at this charge.", "LAK": -0.44}, {"member": "cell 3, site 101, Ga 32 (4 O and 1 H)", "note": "Its form is of a sort that usually isn't the lowest at this charge.", "LAK": -0.11, "HSE06": -0.11}, {"member": "cell 3, site 169, Ga 42 (5 O and 1 H)", "note": "Its form is of a sort that usually isn't the lowest at this charge.", "r²SCAN": -0.85, "LAK": -0.82, "HSE06": -0.9}, {"member": "cell 4, site 146, Ga 59 (3 O and 1 H)", "note": "Its form leaves a lasting rearrangement of the film. Its form is of a sort that usually isn't the lowest at this charge.", "r²SCAN": -0.02, "LAK": -0.05, "HSE06": -0.09}, {"member": "cell 4, site 97, Ga 37 (4 O and 1 H)", "note": "Its form is of a sort that usually isn't the lowest at this charge.", "r²SCAN": -0.07, "LAK": -0.08, "HSE06": -0.09}, {"member": "cell 5, site 122, Ga 57 (3 O and 1 H)", "note": "Its form is of a sort that usually isn't the lowest at this charge.", "r²SCAN": -0.45, "LAK": -0.48, "HSE06": -0.5}, {"member": "cell 5, site 133, Ga 47 (3 O and 1 H)", "note": "Its form leaves a lasting rearrangement of the film. Its form is of a sort that usually isn't the lowest at this charge.", "r²SCAN": -0.45, "LAK": -0.48, "HSE06": -0.48}, {"member": "cell 6, site 103, Ga 30 (4 O and 1 H)", "note": "Its form is of a sort that usually isn't the lowest at this charge.", "r²SCAN": 0.02, "LAK": 0.03, "HSE06": 0.02}, {"member": "cell 6, site 147, Ga 44 (3 O and 1 H)", "note": "Its form leaves a lasting rearrangement of the film. Its form is of a sort that usually isn't the lowest at this charge.", "r²SCAN": 0.08, "LAK": 0.1, "HSE06": 0.07}, {"member": "cell 7, site 98, Ga 28 (3 O and 1 H)", "note": "Its form leaves a lasting rearrangement of the film. Its form is of a sort that usually isn't the lowest at this charge.", "r²SCAN": 0.06, "LAK": 0.03}, {"member": "cell 8, site 137, Ga 26 (4 O and 1 H)", "note": "Its form is of a sort that usually isn't the lowest at this charge.", "r²SCAN": 0.06, "LAK": 0.07, "HSE06": 0.06}, {"member": "cell 8, site 164, Ga 40 (4 O and 1 H)", "note": "Its form leaves a lasting rearrangement of the film. Its form is of a sort that usually isn't the lowest at this charge.", "r²SCAN": -0.16, "LAK": -0.17, "HSE06": -0.17}]}, {"quantity": "the Ga 2p shift of the most changed metal within 4 Å at charge +1, with the hole, in eV", "methods_and_checks": ["Plane-wave PAW DFT in VASP 6.6.1, with the potentials In_d, Ga_d_GW, Zn, O and H, at 450 eV, in a periodic amorphous cell of about 72 metal atoms, made self-consistent at the one k-point (¼, ¼, ¼). Each run begins with a rough one in PBEsol, which in a charged cell gives a BRMIX warning, as it starts from neutral atoms. Every run is a single point at a structure that r²SCAN relaxed in our DFT code, in a cell that a learned potential had quenched. A defect's structure is a minimum from a search about one site. It needn't be the lowest there, nor its charge the stable one. The cell has one defect for about 100 O, and a uniform background cancels any charge. Its O are matched to the perfect film's by the least movement, which also names any vacant site, and a distance from the defect is from the nearest of that site and its H. r²SCAN and LAK are meta-GGAs, and HSE06 is a screened hybrid. A shift is a core electron's binding energy, as XPS sees it, less its element's mean in the perfect cell. An initial-state shift has no hole, and is that of the depth of r²SCAN's 1s level, for the metals too. A shift with the hole comes from the cost in total energy of taking an electron from one atom's O 1s, In 3d, Ga 2p or Zn 2p shell and out of the cell, while the valence electrons relax, without spin, and the atoms and the other core electrons are held. That cost less the 1s level's depth is set against its mean over eight O, or two atoms of that metal, drawn at random from the perfect cell, and the difference is added to the initial-state shift. A defect's cell is aligned with the perfect one on the levels of the half of the atoms that lie furthest from the defect. The atoms described are any hydroxyl's O, the nearest metal to any H on metal and, where electrons are trapped, the nearby metal or pair of metals whose spheres gain most s electrons in r²SCAN. Beside an H, those must also match the metals that hold the electrons in our DFT code. If that leaves no O or no metal, the most changed one is added, which is that within 4 Å whose 1s level the defect moves most, up or down. In, Ga and Zn count as bonded to O within 2.65, 2.35 and 2.5 Å, and to H within 2.45, 2.2 and 2.25, and H to O within 1.3. An initial-state shift can have the wrong sign beside a defect: in our first 450 or so defects, r²SCAN's hole added 0.4 to 1.0 eV at a hydroxyl, and took 0.3 to 1.0 eV from a metal with trapped electrons, 0.2 ± 0.1 from a hydride's metal and 0.1 ± 0.2 from an O beside a vacancy. Beside a charged defect that was alone, with no free carriers, the shifts would be roughly 0.2 eV higher for each positive charge and lower for each negative one, which can be 100% of them, and that isn't added. The few drawn atoms leave the zero of the shifts with a hole unsure by about 0.04 eV, or 8% of a shift of 0.5 eV. In five defects' cells, a cutoff of 600 eV or four k-points moved r²SCAN's shifts by at most 0.01 eV, or 2% of their mean size. Between gases, such shifts were within about 5% of those of PySCF with all electrons, though each metal had only two or three gases. No larger cell was tried, and no second code has repeated a film. Against hydroxyls' measured O 1s shifts in eight crystalline hydroxides and oxyhydroxides, r²SCAN's were 14% (0.16 eV) off on average, mostly too small, which passes our bar of 25%. LAK's and HSE06's were 12% off. In amorphous InGaZnO₄, ZnGa₂O₄ and ZnAl₂O₄, seven separations of O 1s from a metal's line, less the same in that metal's own oxide, were 92% (0.23 eV) off in r²SCAN, which misses that bar, though the sources themselves scatter by 0.1 to 0.3 eV. The shifts of metal–metal bonds in GaSe and InSe had the right sign and were 33% too small, but are too few for a test. No shift at a vacancy or a hydride was checked."], "members": [{"member": "cell 1, site 167, Ga 50 (4 O)", "r²SCAN": 0.52, "LAK": 0.55, "HSE06": 0.55}, {"member": "cell 1, site 86, Ga 58 (5 O)", "r²SCAN": 0.11}, {"r²SCAN": 0.48, "LAK": 0.44}, {"note": "Its form lies over another that a wider search found at its site.", "r²SCAN": 0.51, "LAK": 0.48, "HSE06": 0.52}, {"member": "cell 2, site 93, Ga 49 (4 O)", "r²SCAN": -0.05, "LAK": -0.09, "HSE06": -0.08}, {"member": "cell 3, site 127, Ga 48 (4 O)", "note": "Its form lies over another that a wider search found at its site.", "r²SCAN": 0.14}, {"member": "cell 3, site 137, Ga 48 (4 O)", "LAK": 0.1}, {"member": "cell 4, site 146, Ga 55 (6 O)", "LAK": 0.3}, {"note": "Its form leaves a lasting rearrangement of the film.", "r²SCAN": 0.57, "LAK": 0.57, "HSE06": 0.56}, {"member": "cell 4, site 97, Ga 38 (4 O)", "note": "Its form leaves a lasting rearrangement of the film.", "r²SCAN": 0.19, "LAK": 0.16, "HSE06": 0.17}, {"member": "cell 5, site 122, Ga 26 (5 O)", "r²SCAN": -0.2, "LAK": -0.18, "HSE06": -0.22}, {"member": "cell 6, site 103, Ga 55 (4 O)", "r²SCAN": -0.03, "LAK": -0.05, "HSE06": -0.05}, {"note": "Its form leaves a lasting rearrangement of the film.", "HSE06": 0.67}, {"member": "cell 6, site 147, Ga 56 (5 O)", "note": "Its form leaves a lasting rearrangement of the film.", "r²SCAN": -0.02, "LAK": -0.01, "HSE06": 0.0}, {"member": "cell 6, site 72, Ga 46 (4 O)", "note": "Its form lies over another that a wider search found at its site.", "r²SCAN": 0.22, "LAK": 0.2, "HSE06": 0.22}, {"member": "cell 6, site 72, from a later search, Ga 46 (4 O)", "note": "Its form leaves a lasting rearrangement of the film.", "r²SCAN": 0.09, "LAK": 0.06, "HSE06": 0.08}, {"member": "cell 7, site 124, Ga 53 (4 O)", "r²SCAN": 0.09, "LAK": 0.07}, {"member": "cell 7, site 98, Ga 50 (4 O)", "HSE06": 0.43}, {"member": "cell 8, site 119, Ga 50 (4 O)", "r²SCAN": 0.4, "LAK": 0.4, "HSE06": 0.38}]}, {"quantity": "the Zn 2p shift of the nearest metal to an H on metal at charge −1, with the hole, in eV", "methods_and_checks": ["Plane-wave PAW DFT in VASP 6.6.1, with the potentials In_d, Ga_d_GW, Zn, O and H, at 450 eV, in a periodic amorphous cell of about 72 metal atoms, made self-consistent at the one k-point (¼, ¼, ¼). Each run begins with a rough one in PBEsol, which in a charged cell gives a BRMIX warning, as it starts from neutral atoms. Every run is a single point at a structure that r²SCAN relaxed in our DFT code, in a cell that a learned potential had quenched. A defect's structure is a minimum from a search about one site. It needn't be the lowest there, nor its charge the stable one. The cell has one defect for about 100 O, and a uniform background cancels any charge. Its O are matched to the perfect film's by the least movement, which also names any vacant site, and a distance from the defect is from the nearest of that site and its H. r²SCAN and LAK are meta-GGAs, and HSE06 is a screened hybrid. A shift is a core electron's binding energy, as XPS sees it, less its element's mean in the perfect cell. An initial-state shift has no hole, and is that of the depth of r²SCAN's 1s level, for the metals too. A shift with the hole comes from the cost in total energy of taking an electron from one atom's O 1s, In 3d, Ga 2p or Zn 2p shell and out of the cell, while the valence electrons relax, without spin, and the atoms and the other core electrons are held. That cost less the 1s level's depth is set against its mean over eight O, or two atoms of that metal, drawn at random from the perfect cell, and the difference is added to the initial-state shift. A defect's cell is aligned with the perfect one on the levels of the half of the atoms that lie furthest from the defect. The atoms described are any hydroxyl's O, the nearest metal to any H on metal and, where electrons are trapped, the nearby metal or pair of metals whose spheres gain most s electrons in r²SCAN. Beside an H, those must also match the metals that hold the electrons in our DFT code. If that leaves no O or no metal, the most changed one is added, which is that within 4 Å whose 1s level the defect moves most, up or down. In, Ga and Zn count as bonded to O within 2.65, 2.35 and 2.5 Å, and to H within 2.45, 2.2 and 2.25, and H to O within 1.3. An initial-state shift can have the wrong sign beside a defect: in our first 450 or so defects, r²SCAN's hole added 0.4 to 1.0 eV at a hydroxyl, and took 0.3 to 1.0 eV from a metal with trapped electrons, 0.2 ± 0.1 from a hydride's metal and 0.1 ± 0.2 from an O beside a vacancy. Beside a charged defect that was alone, with no free carriers, the shifts would be roughly 0.2 eV higher for each positive charge and lower for each negative one, which can be 100% of them, and that isn't added. The few drawn atoms leave the zero of the shifts with a hole unsure by about 0.04 eV, or 8% of a shift of 0.5 eV. In five defects' cells, a cutoff of 600 eV or four k-points moved r²SCAN's shifts by at most 0.01 eV, or 2% of their mean size. Between gases, such shifts were within about 5% of those of PySCF with all electrons, though each metal had only two or three gases. No larger cell was tried, and no second code has repeated a film. Against hydroxyls' measured O 1s shifts in eight crystalline hydroxides and oxyhydroxides, r²SCAN's were 14% (0.16 eV) off on average, mostly too small, which passes our bar of 25%. LAK's and HSE06's were 12% off. In amorphous InGaZnO₄, ZnGa₂O₄ and ZnAl₂O₄, seven separations of O 1s from a metal's line, less the same in that metal's own oxide, were 92% (0.23 eV) off in r²SCAN, which misses that bar, though the sources themselves scatter by 0.1 to 0.3 eV. The shifts of metal–metal bonds in GaSe and InSe had the right sign and were 33% too small, but are too few for a test. No shift at a vacancy or a hydride was checked."], "members": [{"member": "cell 1, site 86, Zn 68 (3 O and 1 H)", "note": "Its form is of a sort that usually isn't the lowest at this charge.", "r²SCAN": 0.19, "LAK": 0.2}, {"note": "Its form is of a sort that usually isn't the lowest at this charge.", "r²SCAN": -0.07, "HSE06": -0.11}, {"member": "cell 3, site 127, Zn 67 (4 O and 1 H)", "note": "Its form is of a sort that usually isn't the lowest at this charge.", "r²SCAN": -0.3, "LAK": -0.37}, {"member": "cell 3, site 137, Zn 65 (3 O and 1 H)", "note": "Its form leaves a lasting rearrangement of the film. Its form is of a sort that usually isn't the lowest at this charge.", "r²SCAN": 0.7, "LAK": 0.65, "HSE06": 0.7}, {"member": "cell 5, site 98, Zn 70 (4 O and 1 H)", "note": "Its form leaves a lasting rearrangement of the film. Its form is of a sort that usually isn't the lowest at this charge.", "HSE06": -0.18}, {"member": "cell 7, site 93, Zn 69 (4 O and 1 H)", "note": "Its form is of a sort that usually isn't the lowest at this charge.", "LAK": -0.4, "HSE06": -0.33}]}, {"quantity": "the Zn 2p shift of a metal with a share of the trapped electrons at charge −1 (with two electrons trapped on metals), with the hole, in eV", "methods_and_checks": ["Plane-wave PAW DFT in VASP 6.6.1, with the potentials In_d, Ga_d_GW, Zn, O and H, at 450 eV, in a periodic amorphous cell of about 72 metal atoms, made self-consistent at the one k-point (¼, ¼, ¼). Each run begins with a rough one in PBEsol, which in a charged cell gives a BRMIX warning, as it starts from neutral atoms. Every run is a single point at a structure that r²SCAN relaxed in our DFT code, in a cell that a learned potential had quenched. A defect's structure is a minimum from a search about one site. It needn't be the lowest there, nor its charge the stable one. The cell has one defect for about 100 O, and a uniform background cancels any charge. Its O are matched to the perfect film's by the least movement, which also names any vacant site, and a distance from the defect is from the nearest of that site and its H. r²SCAN and LAK are meta-GGAs, and HSE06 is a screened hybrid. A shift is a core electron's binding energy, as XPS sees it, less its element's mean in the perfect cell. An initial-state shift has no hole, and is that of the depth of r²SCAN's 1s level, for the metals too. A shift with the hole comes from the cost in total energy of taking an electron from one atom's O 1s, In 3d, Ga 2p or Zn 2p shell and out of the cell, while the valence electrons relax, without spin, and the atoms and the other core electrons are held. That cost less the 1s level's depth is set against its mean over eight O, or two atoms of that metal, drawn at random from the perfect cell, and the difference is added to the initial-state shift. A defect's cell is aligned with the perfect one on the levels of the half of the atoms that lie furthest from the defect. The atoms described are any hydroxyl's O, the nearest metal to any H on metal and, where electrons are trapped, the nearby metal or pair of metals whose spheres gain most s electrons in r²SCAN. Beside an H, those must also match the metals that hold the electrons in our DFT code. If that leaves no O or no metal, the most changed one is added, which is that within 4 Å whose 1s level the defect moves most, up or down. In, Ga and Zn count as bonded to O within 2.65, 2.35 and 2.5 Å, and to H within 2.45, 2.2 and 2.25, and H to O within 1.3. An initial-state shift can have the wrong sign beside a defect: in our first 450 or so defects, r²SCAN's hole added 0.4 to 1.0 eV at a hydroxyl, and took 0.3 to 1.0 eV from a metal with trapped electrons, 0.2 ± 0.1 from a hydride's metal and 0.1 ± 0.2 from an O beside a vacancy. Beside a charged defect that was alone, with no free carriers, the shifts would be roughly 0.2 eV higher for each positive charge and lower for each negative one, which can be 100% of them, and that isn't added. The few drawn atoms leave the zero of the shifts with a hole unsure by about 0.04 eV, or 8% of a shift of 0.5 eV. In five defects' cells, a cutoff of 600 eV or four k-points moved r²SCAN's shifts by at most 0.01 eV, or 2% of their mean size. Between gases, such shifts were within about 5% of those of PySCF with all electrons, though each metal had only two or three gases. No larger cell was tried, and no second code has repeated a film. Against hydroxyls' measured O 1s shifts in eight crystalline hydroxides and oxyhydroxides, r²SCAN's were 14% (0.16 eV) off on average, mostly too small, which passes our bar of 25%. LAK's and HSE06's were 12% off. In amorphous InGaZnO₄, ZnGa₂O₄ and ZnAl₂O₄, seven separations of O 1s from a metal's line, less the same in that metal's own oxide, were 92% (0.23 eV) off in r²SCAN, which misses that bar, though the sources themselves scatter by 0.1 to 0.3 eV. The shifts of metal–metal bonds in GaSe and InSe had the right sign and were 33% too small, but are too few for a test. No shift at a vacancy or a hydride was checked."], "members": [{"member": "cell 2, site 93, Zn 64 (3 O)", "note": "Its form is shallow in r²SCAN, and may ionise in a larger cell. Its form is of a sort that in HSE06 is almost never as stable as charge +1, except in Ga-rich films with no In.", "r²SCAN": -0.6}, {"note": "Its form leaves a lasting rearrangement of the film. Its form is of a sort that in HSE06 is almost never as stable as charge +1, except in Ga-rich films with no In.", "LAK": 0.14, "HSE06": 0.18}, {"member": "cell 5, site 133, Zn 68 (3 O)", "note": "Its form is shallow in r²SCAN, and may ionise in a larger cell. Its form lies over another that a wider search found at its site. Its form is of a sort that in HSE06 is almost never as stable as charge +1, except in Ga-rich films with no In.", "r²SCAN": -0.44}, {"member": "cell 5, site 133, from a search of the whole cell, Zn 66 (3 O)", "note": "Its form leaves a lasting rearrangement of the film. Its form is of a sort that in HSE06 is almost never as stable as charge +1, except in Ga-rich films with no In.", "r²SCAN": -0.64, "HSE06": -0.74}]}, {"quantity": "the Zn 2p shift of the most changed metal within 4 Å at charge +1, with the hole, in eV", "methods_and_checks": ["Plane-wave PAW DFT in VASP 6.6.1, with the potentials In_d, Ga_d_GW, Zn, O and H, at 450 eV, in a periodic amorphous cell of about 72 metal atoms, made self-consistent at the one k-point (¼, ¼, ¼). Each run begins with a rough one in PBEsol, which in a charged cell gives a BRMIX warning, as it starts from neutral atoms. Every run is a single point at a structure that r²SCAN relaxed in our DFT code, in a cell that a learned potential had quenched. A defect's structure is a minimum from a search about one site. It needn't be the lowest there, nor its charge the stable one. The cell has one defect for about 100 O, and a uniform background cancels any charge. Its O are matched to the perfect film's by the least movement, which also names any vacant site, and a distance from the defect is from the nearest of that site and its H. r²SCAN and LAK are meta-GGAs, and HSE06 is a screened hybrid. A shift is a core electron's binding energy, as XPS sees it, less its element's mean in the perfect cell. An initial-state shift has no hole, and is that of the depth of r²SCAN's 1s level, for the metals too. A shift with the hole comes from the cost in total energy of taking an electron from one atom's O 1s, In 3d, Ga 2p or Zn 2p shell and out of the cell, while the valence electrons relax, without spin, and the atoms and the other core electrons are held. That cost less the 1s level's depth is set against its mean over eight O, or two atoms of that metal, drawn at random from the perfect cell, and the difference is added to the initial-state shift. A defect's cell is aligned with the perfect one on the levels of the half of the atoms that lie furthest from the defect. The atoms described are any hydroxyl's O, the nearest metal to any H on metal and, where electrons are trapped, the nearby metal or pair of metals whose spheres gain most s electrons in r²SCAN. Beside an H, those must also match the metals that hold the electrons in our DFT code. If that leaves no O or no metal, the most changed one is added, which is that within 4 Å whose 1s level the defect moves most, up or down. In, Ga and Zn count as bonded to O within 2.65, 2.35 and 2.5 Å, and to H within 2.45, 2.2 and 2.25, and H to O within 1.3. An initial-state shift can have the wrong sign beside a defect: in our first 450 or so defects, r²SCAN's hole added 0.4 to 1.0 eV at a hydroxyl, and took 0.3 to 1.0 eV from a metal with trapped electrons, 0.2 ± 0.1 from a hydride's metal and 0.1 ± 0.2 from an O beside a vacancy. Beside a charged defect that was alone, with no free carriers, the shifts would be roughly 0.2 eV higher for each positive charge and lower for each negative one, which can be 100% of them, and that isn't added. The few drawn atoms leave the zero of the shifts with a hole unsure by about 0.04 eV, or 8% of a shift of 0.5 eV. In five defects' cells, a cutoff of 600 eV or four k-points moved r²SCAN's shifts by at most 0.01 eV, or 2% of their mean size. Between gases, such shifts were within about 5% of those of PySCF with all electrons, though each metal had only two or three gases. No larger cell was tried, and no second code has repeated a film. Against hydroxyls' measured O 1s shifts in eight crystalline hydroxides and oxyhydroxides, r²SCAN's were 14% (0.16 eV) off on average, mostly too small, which passes our bar of 25%. LAK's and HSE06's were 12% off. In amorphous InGaZnO₄, ZnGa₂O₄ and ZnAl₂O₄, seven separations of O 1s from a metal's line, less the same in that metal's own oxide, were 92% (0.23 eV) off in r²SCAN, which misses that bar, though the sources themselves scatter by 0.1 to 0.3 eV. The shifts of metal–metal bonds in GaSe and InSe had the right sign and were 33% too small, but are too few for a test. No shift at a vacancy or a hydride was checked."], "members": [{"member": "cell 5, site 133, Zn 68 (5 O)", "LAK": -0.09}, {"member": "cell 5, site 98, Zn 64 (4 O)", "note": "Its form leaves a lasting rearrangement of the film.", "r²SCAN": -0.23}]}]}